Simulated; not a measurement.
{"series": "XPS shifts: added H atoms in amorphous In–Ga oxide (In:Ga = 1:5)", "what_changes": "the site", "about": "These values are gathered from the members' own records, and the series may have further members that aren't given here. A pair of members is compared in the methods that have both. The methods disagree on it if two put it in opposite orders, each by more than any stated margin, and it's otherwise too close to tell if one is within that margin. Signs are counted likewise. A percentage is null where the mean size is within the margin. Agreement between methods doesn't show that they're right.", "quantities": [{"quantity": "the change from the perfect film in the mean initial-state shift of the O within 4 Å of the defect at charge −1, in eV", "methods_and_checks": ["Plane-wave PAW DFT in VASP 6.6.1, with the potentials In_d, Ga_d_GW, Zn, O and H, at 450 eV, in a periodic amorphous cell of about 72 metal atoms, made self-consistent at the one k-point (¼, ¼, ¼). Each run begins with a rough one in PBEsol, which in a charged cell gives a BRMIX warning, as it starts from neutral atoms. Every run is a single point at a structure that r²SCAN relaxed in our DFT code, in a cell that a learned potential had quenched. A defect's structure is a minimum from a search about one site. It needn't be the lowest there, nor its charge the stable one. The cell has one defect for about 100 O, and a uniform background cancels any charge. Its O are matched to the perfect film's by the least movement, which also names any vacant site, and a distance from the defect is from the nearest of that site and its H. r²SCAN and LAK are meta-GGAs, and HSE06 is a screened hybrid. A shift is a core electron's binding energy, as XPS sees it, less its element's mean in the perfect cell. An initial-state shift has no hole, and is that of the depth of r²SCAN's 1s level, for the metals too. A shift with the hole comes from the cost in total energy of taking an electron from one atom's O 1s, In 3d, Ga 2p or Zn 2p shell and out of the cell, while the valence electrons relax, without spin, and the atoms and the other core electrons are held. That cost less the 1s level's depth is set against its mean over eight O, or two atoms of that metal, drawn at random from the perfect cell, and the difference is added to the initial-state shift. A defect's cell is aligned with the perfect one on the levels of the half of the atoms that lie furthest from the defect. The atoms described are any hydroxyl's O, the nearest metal to any H on metal and, where electrons are trapped, the nearby metal or pair of metals whose spheres gain most s electrons in r²SCAN. Beside an H, those must also match the metals that hold the electrons in our DFT code. If that leaves no O or no metal, the most changed one is added, which is that within 4 Å whose 1s level the defect moves most, up or down. In, Ga and Zn count as bonded to O within 2.65, 2.35 and 2.5 Å, and to H within 2.45, 2.2 and 2.25, and H to O within 1.3. An initial-state shift can have the wrong sign beside a defect: in our first 450 or so defects, r²SCAN's hole added 0.4 to 1.0 eV at a hydroxyl, and took 0.3 to 1.0 eV from a metal with trapped electrons, 0.2 ± 0.1 from a hydride's metal and 0.1 ± 0.2 from an O beside a vacancy. Beside a charged defect that was alone, with no free carriers, the shifts would be roughly 0.2 eV higher for each positive charge and lower for each negative one, which can be 100% of them, and that isn't added. The few drawn atoms leave the zero of the shifts with a hole unsure by about 0.04 eV, or 8% of a shift of 0.5 eV. In five defects' cells, a cutoff of 600 eV or four k-points moved r²SCAN's shifts by at most 0.01 eV, or 2% of their mean size. Between gases, such shifts were within about 5% of those of PySCF with all electrons, though each metal had only two or three gases. No larger cell was tried, and no second code has repeated a film. Against hydroxyls' measured O 1s shifts in eight crystalline hydroxides and oxyhydroxides, r²SCAN's were 14% (0.16 eV) off on average, mostly too small, which passes our bar of 25%. LAK's and HSE06's were 12% off. In amorphous InGaZnO₄, ZnGa₂O₄ and ZnAl₂O₄, seven separations of O 1s from a metal's line, less the same in that metal's own oxide, were 92% (0.23 eV) off in r²SCAN, which misses that bar, though the sources themselves scatter by 0.1 to 0.3 eV. The shifts of metal–metal bonds in GaSe and InSe had the right sign and were 33% too small, but are too few for a test. No shift at a vacancy or a hydride was checked."], "members": [{"member": "cell 1, site 114", "note": "Its form is of a sort that usually isn't the lowest at this charge."}, {"member": "cell 1, site 116", "note": "Its form is of a sort that usually isn't the lowest at this charge.", "r²SCAN": -0.19}, {"member": "cell 1, site 151", "note": "Its form is of a sort that usually isn't the lowest at this charge.", "r²SCAN": -0.24}, {"member": "cell 1, site 81", "note": "Its form is of a sort that usually isn't the lowest at this charge.", "r²SCAN": -0.21}, {"member": "cell 2, site 125", "note": "Its form leaves a lasting rearrangement of the film. Its form is of a sort that usually isn't the lowest at this charge.", "r²SCAN": -0.12}, {"member": "cell 2, site 177", "note": "Its form is of a sort that usually isn't the lowest at this charge.", "r²SCAN": -0.18}, {"member": "cell 2, site 84", "note": "Its form lies over another that a wider search found at its site. Its form is of a sort that usually isn't the lowest at this charge."}, {"member": "cell 2, site 98", "note": "Its form leaves a lasting rearrangement of the film. Its form is of a sort that usually isn't the lowest at this charge.", "r²SCAN": 0.0}, {"member": "cell 3, site 151", "note": "Its form is of a sort that usually isn't the lowest at this charge.", "r²SCAN": -0.08}, {"member": "cell 3, site 161", "note": "Its form leaves a lasting rearrangement of the film. Its form is of a sort that usually isn't the lowest at this charge.", "r²SCAN": -0.03}, {"member": "cell 3, site 167", "note": "Its form is of a sort that usually isn't the lowest at this charge.", "r²SCAN": 0.0}, {"member": "cell 3, site 95", "note": "Its form is of a sort that usually isn't the lowest at this charge.", "r²SCAN": -0.14}, {"member": "cell 4, site 106", "note": "Its form is of a sort that usually isn't the lowest at this charge.", "r²SCAN": -0.2}, {"member": "cell 4, site 110", "note": "Its form leaves a lasting rearrangement of the film. Its form is of a sort that usually isn't the lowest at this charge.", "r²SCAN": 0.0}, {"member": "cell 4, site 140", "note": "Its form is of a sort that usually isn't the lowest at this charge.", "r²SCAN": 0.12}, {"member": "cell 4, site 73", "note": "Its form is of a sort that usually isn't the lowest at this charge.", "r²SCAN": -0.09}, {"member": "cell 5, site 119", "note": "Its form is of a sort that usually isn't the lowest at this charge.", "r²SCAN": -0.01}, {"member": "cell 5, site 128", "note": "Its form leaves a lasting rearrangement of the film. Its form is of a sort that usually isn't the lowest at this charge.", "r²SCAN": -0.06}, {"member": "cell 5, site 147", "note": "Its form is of a sort that usually isn't the lowest at this charge.", "r²SCAN": -0.19}, {"member": "cell 5, site 150", "note": "Its form is of a sort that usually isn't the lowest at this charge.", "r²SCAN": -0.09}, {"member": "cell 6, site 101", "note": "Its form is of a sort that usually isn't the lowest at this charge.", "r²SCAN": -0.12}, {"member": "cell 6, site 110", "note": "Its form is of a sort that usually isn't the lowest at this charge.", "r²SCAN": -0.03}, {"member": "cell 6, site 127", "note": "Its form leaves a lasting rearrangement of the film. Its form is of a sort that usually isn't the lowest at this charge.", "r²SCAN": -0.03}, {"member": "cell 6, site 141", "note": "Its form is of a sort that usually isn't the lowest at this charge."}, {"member": "cell 7, site 123", "note": "Its form is of a sort that usually isn't the lowest at this charge.", "r²SCAN": -0.08}, {"member": "cell 7, site 80", "note": "Its form is of a sort that usually isn't the lowest at this charge.", "r²SCAN": -0.07}, {"member": "cell 7, site 85", "note": "Its form is of a sort that usually isn't the lowest at this charge.", "r²SCAN": -0.14}, {"member": "cell 7, site 94", "note": "Its form is of a sort that usually isn't the lowest at this charge.", "r²SCAN": -0.21}, {"member": "cell 8, site 111", "note": "Its form is of a sort that usually isn't the lowest at this charge.", "r²SCAN": -0.26}, {"member": "cell 8, site 131", "note": "Its form leaves a lasting rearrangement of the film. Its form is of a sort that usually isn't the lowest at this charge.", "r²SCAN": -0.17}, {"member": "cell 8, site 93", "note": "Its form is of a sort that usually isn't the lowest at this charge.", "r²SCAN": -0.02}, {"member": "cell 8, site 99", "note": "Its form is of a sort that usually isn't the lowest at this charge.", "r²SCAN": -0.17}]}, {"quantity": "the change from the perfect film in the number of the cell's O with an initial-state shift of over +0.8 eV at charge −1", "methods_and_checks": ["Plane-wave PAW DFT in VASP 6.6.1, with the potentials In_d, Ga_d_GW, Zn, O and H, at 450 eV, in a periodic amorphous cell of about 72 metal atoms, made self-consistent at the one k-point (¼, ¼, ¼). Each run begins with a rough one in PBEsol, which in a charged cell gives a BRMIX warning, as it starts from neutral atoms. Every run is a single point at a structure that r²SCAN relaxed in our DFT code, in a cell that a learned potential had quenched. A defect's structure is a minimum from a search about one site. It needn't be the lowest there, nor its charge the stable one. The cell has one defect for about 100 O, and a uniform background cancels any charge. Its O are matched to the perfect film's by the least movement, which also names any vacant site, and a distance from the defect is from the nearest of that site and its H. r²SCAN and LAK are meta-GGAs, and HSE06 is a screened hybrid. A shift is a core electron's binding energy, as XPS sees it, less its element's mean in the perfect cell. An initial-state shift has no hole, and is that of the depth of r²SCAN's 1s level, for the metals too. A shift with the hole comes from the cost in total energy of taking an electron from one atom's O 1s, In 3d, Ga 2p or Zn 2p shell and out of the cell, while the valence electrons relax, without spin, and the atoms and the other core electrons are held. That cost less the 1s level's depth is set against its mean over eight O, or two atoms of that metal, drawn at random from the perfect cell, and the difference is added to the initial-state shift. A defect's cell is aligned with the perfect one on the levels of the half of the atoms that lie furthest from the defect. The atoms described are any hydroxyl's O, the nearest metal to any H on metal and, where electrons are trapped, the nearby metal or pair of metals whose spheres gain most s electrons in r²SCAN. Beside an H, those must also match the metals that hold the electrons in our DFT code. If that leaves no O or no metal, the most changed one is added, which is that within 4 Å whose 1s level the defect moves most, up or down. In, Ga and Zn count as bonded to O within 2.65, 2.35 and 2.5 Å, and to H within 2.45, 2.2 and 2.25, and H to O within 1.3. An initial-state shift can have the wrong sign beside a defect: in our first 450 or so defects, r²SCAN's hole added 0.4 to 1.0 eV at a hydroxyl, and took 0.3 to 1.0 eV from a metal with trapped electrons, 0.2 ± 0.1 from a hydride's metal and 0.1 ± 0.2 from an O beside a vacancy. Beside a charged defect that was alone, with no free carriers, the shifts would be roughly 0.2 eV higher for each positive charge and lower for each negative one, which can be 100% of them, and that isn't added. The few drawn atoms leave the zero of the shifts with a hole unsure by about 0.04 eV, or 8% of a shift of 0.5 eV. In five defects' cells, a cutoff of 600 eV or four k-points moved r²SCAN's shifts by at most 0.01 eV, or 2% of their mean size. Between gases, such shifts were within about 5% of those of PySCF with all electrons, though each metal had only two or three gases. No larger cell was tried, and no second code has repeated a film. Against hydroxyls' measured O 1s shifts in eight crystalline hydroxides and oxyhydroxides, r²SCAN's were 14% (0.16 eV) off on average, mostly too small, which passes our bar of 25%. LAK's and HSE06's were 12% off. In amorphous InGaZnO₄, ZnGa₂O₄ and ZnAl₂O₄, seven separations of O 1s from a metal's line, less the same in that metal's own oxide, were 92% (0.23 eV) off in r²SCAN, which misses that bar, though the sources themselves scatter by 0.1 to 0.3 eV. The shifts of metal–metal bonds in GaSe and InSe had the right sign and were 33% too small, but are too few for a test. No shift at a vacancy or a hydride was checked."], "members": [{"member": "cell 1, site 114", "note": "Its form is of a sort that usually isn't the lowest at this charge.", "r²SCAN": 0.0}, {"member": "cell 1, site 116", "note": "Its form is of a sort that usually isn't the lowest at this charge.", "r²SCAN": 0.0}, {"member": "cell 1, site 151", "note": "Its form is of a sort that usually isn't the lowest at this charge.", "r²SCAN": 0.0}, {"member": "cell 1, site 81", "note": "Its form is of a sort that usually isn't the lowest at this charge.", "r²SCAN": 0.0}, {"member": "cell 2, site 125", "note": "Its form leaves a lasting rearrangement of the film. Its form is of a sort that usually isn't the lowest at this charge.", "r²SCAN": 0.0}, {"member": "cell 2, site 177", "note": "Its form is of a sort that usually isn't the lowest at this charge.", "r²SCAN": 0.0}, {"member": "cell 2, site 84", "note": "Its form lies over another that a wider search found at its site. Its form is of a sort that usually isn't the lowest at this charge.", "r²SCAN": 0.0}, {"member": "cell 2, site 98", "note": "Its form leaves a lasting rearrangement of the film. Its form is of a sort that usually isn't the lowest at this charge.", "r²SCAN": 0.0}, {"member": "cell 3, site 151", "note": "Its form is of a sort that usually isn't the lowest at this charge.", "r²SCAN": 0.0}, {"member": "cell 3, site 161", "note": "Its form leaves a lasting rearrangement of the film. Its form is of a sort that usually isn't the lowest at this charge.", "r²SCAN": 2.0}, {"member": "cell 3, site 167", "note": "Its form is of a sort that usually isn't the lowest at this charge.", "r²SCAN": 0.0}, {"member": "cell 3, site 95", "note": "Its form is of a sort that usually isn't the lowest at this charge.", "r²SCAN": -2.0}, {"member": "cell 4, site 106", "note": "Its form is of a sort that usually isn't the lowest at this charge.", "r²SCAN": 0.0}, {"member": "cell 4, site 110", "note": "Its form leaves a lasting rearrangement of the film. Its form is of a sort that usually isn't the lowest at this charge.", "r²SCAN": 1.0}, {"member": "cell 4, site 140", "note": "Its form is of a sort that usually isn't the lowest at this charge.", "r²SCAN": 0.0}, {"member": "cell 4, site 73", "note": "Its form is of a sort that usually isn't the lowest at this charge.", "r²SCAN": -3.0}, {"member": "cell 5, site 119", "note": "Its form is of a sort that usually isn't the lowest at this charge.", "r²SCAN": 0.0}, {"member": "cell 5, site 128", "note": "Its form leaves a lasting rearrangement of the film. Its form is of a sort that usually isn't the lowest at this charge.", "r²SCAN": 2.0}, {"member": "cell 5, site 147", "note": "Its form is of a sort that usually isn't the lowest at this charge.", "r²SCAN": 0.0}, {"member": "cell 5, site 150", "note": "Its form is of a sort that usually isn't the lowest at this charge.", "r²SCAN": 0.0}, {"member": "cell 6, site 101", "note": "Its form is of a sort that usually isn't the lowest at this charge.", "r²SCAN": 0.0}, {"member": "cell 6, site 110", "note": "Its form is of a sort that usually isn't the lowest at this charge.", "r²SCAN": 0.0}, {"member": "cell 6, site 127", "note": "Its form leaves a lasting rearrangement of the film. Its form is of a sort that usually isn't the lowest at this charge.", "r²SCAN": 2.0}, {"member": "cell 6, site 141", "note": "Its form is of a sort that usually isn't the lowest at this charge.", "r²SCAN": 0.0}, {"member": "cell 7, site 123", "note": "Its form is of a sort that usually isn't the lowest at this charge.", "r²SCAN": -2.0}, {"member": "cell 7, site 80", "note": "Its form is of a sort that usually isn't the lowest at this charge.", "r²SCAN": 1.0}, {"member": "cell 7, site 85", "note": "Its form is of a sort that usually isn't the lowest at this charge.", "r²SCAN": -3.0}, {"member": "cell 7, site 94", "note": "Its form is of a sort that usually isn't the lowest at this charge.", "r²SCAN": -4.0}, {"member": "cell 8, site 111", "note": "Its form is of a sort that usually isn't the lowest at this charge.", "r²SCAN": -1.0}, {"member": "cell 8, site 131", "note": "Its form leaves a lasting rearrangement of the film. Its form is of a sort that usually isn't the lowest at this charge.", "r²SCAN": 0.0}, {"member": "cell 8, site 93", "note": "Its form is of a sort that usually isn't the lowest at this charge.", "r²SCAN": 0.0}, {"member": "cell 8, site 99", "note": "Its form is of a sort that usually isn't the lowest at this charge.", "r²SCAN": 0.0}]}, {"quantity": "the change from the perfect film in the mean initial-state shift of the O other than a hydroxyl's within 4 Å of the defect at charge −1 (with two electrons trapped on metals), in eV", "methods_and_checks": ["Plane-wave PAW DFT in VASP 6.6.1, with the potentials In_d, Ga_d_GW, Zn, O and H, at 450 eV, in a periodic amorphous cell of about 72 metal atoms, made self-consistent at the one k-point (¼, ¼, ¼). Each run begins with a rough one in PBEsol, which in a charged cell gives a BRMIX warning, as it starts from neutral atoms. Every run is a single point at a structure that r²SCAN relaxed in our DFT code, in a cell that a learned potential had quenched. A defect's structure is a minimum from a search about one site. It needn't be the lowest there, nor its charge the stable one. The cell has one defect for about 100 O, and a uniform background cancels any charge. Its O are matched to the perfect film's by the least movement, which also names any vacant site, and a distance from the defect is from the nearest of that site and its H. r²SCAN and LAK are meta-GGAs, and HSE06 is a screened hybrid. A shift is a core electron's binding energy, as XPS sees it, less its element's mean in the perfect cell. An initial-state shift has no hole, and is that of the depth of r²SCAN's 1s level, for the metals too. A shift with the hole comes from the cost in total energy of taking an electron from one atom's O 1s, In 3d, Ga 2p or Zn 2p shell and out of the cell, while the valence electrons relax, without spin, and the atoms and the other core electrons are held. That cost less the 1s level's depth is set against its mean over eight O, or two atoms of that metal, drawn at random from the perfect cell, and the difference is added to the initial-state shift. A defect's cell is aligned with the perfect one on the levels of the half of the atoms that lie furthest from the defect. The atoms described are any hydroxyl's O, the nearest metal to any H on metal and, where electrons are trapped, the nearby metal or pair of metals whose spheres gain most s electrons in r²SCAN. Beside an H, those must also match the metals that hold the electrons in our DFT code. If that leaves no O or no metal, the most changed one is added, which is that within 4 Å whose 1s level the defect moves most, up or down. In, Ga and Zn count as bonded to O within 2.65, 2.35 and 2.5 Å, and to H within 2.45, 2.2 and 2.25, and H to O within 1.3. An initial-state shift can have the wrong sign beside a defect: in our first 450 or so defects, r²SCAN's hole added 0.4 to 1.0 eV at a hydroxyl, and took 0.3 to 1.0 eV from a metal with trapped electrons, 0.2 ± 0.1 from a hydride's metal and 0.1 ± 0.2 from an O beside a vacancy. Beside a charged defect that was alone, with no free carriers, the shifts would be roughly 0.2 eV higher for each positive charge and lower for each negative one, which can be 100% of them, and that isn't added. The few drawn atoms leave the zero of the shifts with a hole unsure by about 0.04 eV, or 8% of a shift of 0.5 eV. In five defects' cells, a cutoff of 600 eV or four k-points moved r²SCAN's shifts by at most 0.01 eV, or 2% of their mean size. Between gases, such shifts were within about 5% of those of PySCF with all electrons, though each metal had only two or three gases. No larger cell was tried, and no second code has repeated a film. Against hydroxyls' measured O 1s shifts in eight crystalline hydroxides and oxyhydroxides, r²SCAN's were 14% (0.16 eV) off on average, mostly too small, which passes our bar of 25%. LAK's and HSE06's were 12% off. In amorphous InGaZnO₄, ZnGa₂O₄ and ZnAl₂O₄, seven separations of O 1s from a metal's line, less the same in that metal's own oxide, were 92% (0.23 eV) off in r²SCAN, which misses that bar, though the sources themselves scatter by 0.1 to 0.3 eV. The shifts of metal–metal bonds in GaSe and InSe had the right sign and were 33% too small, but are too few for a test. No shift at a vacancy or a hydride was checked."], "members": [{"member": "cell 1, site 114", "note": "Its form is of a sort that in HSE06 is almost never as stable as charge +1, except in Ga-rich films with no In.", "r²SCAN": 0.0}, {"member": "cell 1, site 116", "note": "Its form is of a sort that in HSE06 is almost never as stable as charge +1, except in Ga-rich films with no In.", "r²SCAN": -0.18}, {"member": "cell 1, site 151", "note": "Its form leaves a lasting rearrangement of the film. Its form is of a sort that in HSE06 is almost never as stable as charge +1, except in Ga-rich films with no In.", "r²SCAN": -0.06}, {"member": "cell 1, site 81", "note": "Its form is of a sort that in HSE06 is almost never as stable as charge +1, except in Ga-rich films with no In.", "r²SCAN": -0.3}, {"member": "cell 2, site 125", "note": "Its form leaves a lasting rearrangement of the film. Its form is of a sort that in HSE06 is almost never as stable as charge +1, except in Ga-rich films with no In.", "r²SCAN": -0.02}, {"member": "cell 2, site 177", "note": "Its form is of a sort that in HSE06 is almost never as stable as charge +1, except in Ga-rich films with no In.", "r²SCAN": -0.12}, {"member": "cell 2, site 84", "note": "Its form is of a sort that in HSE06 is almost never as stable as charge +1, except in Ga-rich films with no In.", "r²SCAN": -0.04}, {"member": "cell 2, site 98", "note": "Its form leaves a lasting rearrangement of the film. Its form is of a sort that in HSE06 is almost never as stable as charge +1, except in Ga-rich films with no In.", "r²SCAN": -0.11}, {"member": "cell 3, site 151", "note": "Its form is of a sort that in HSE06 is almost never as stable as charge +1, except in Ga-rich films with no In.", "r²SCAN": -0.14}, {"member": "cell 3, site 161", "note": "Its form leaves a lasting rearrangement of the film. Its form is of a sort that in HSE06 is almost never as stable as charge +1, except in Ga-rich films with no In.", "r²SCAN": -0.23}, {"member": "cell 3, site 167", "note": "Its form leaves a lasting rearrangement of the film. Its form is of a sort that in HSE06 is almost never as stable as charge +1, except in Ga-rich films with no In.", "r²SCAN": -0.03}, {"member": "cell 3, site 95", "note": "Its form leaves a lasting rearrangement of the film. Its form is of a sort that in HSE06 is almost never as stable as charge +1, except in Ga-rich films with no In.", "r²SCAN": -0.2}, {"member": "cell 4, site 106", "note": "Its form is of a sort that in HSE06 is almost never as stable as charge +1, except in Ga-rich films with no In.", "r²SCAN": -0.03}, {"member": "cell 4, site 110", "note": "Its form leaves a lasting rearrangement of the film. Its form lies over another that a wider search found at its site. Its form is of a sort that in HSE06 is almost never as stable as charge +1, except in Ga-rich films with no In.", "r²SCAN": -0.03}, {"member": "cell 4, site 110, from a search of the whole cell", "note": "Its form leaves a lasting rearrangement of the film. Its form is of a sort that in HSE06 is almost never as stable as charge +1, except in Ga-rich films with no In. Its form relaxes to another structure in HSE06.", "r²SCAN": 0.15}, {"member": "cell 4, site 140", "note": "Its form leaves a lasting rearrangement of the film. Its form is of a sort that in HSE06 is almost never as stable as charge +1, except in Ga-rich films with no In.", "r²SCAN": -0.04}, {"member": "cell 4, site 73", "note": "Its form leaves a lasting rearrangement of the film. Its form is of a sort that in HSE06 is almost never as stable as charge +1, except in Ga-rich films with no In.", "r²SCAN": 0.04}, {"member": "cell 5, site 119", "note": "Its form is of a sort that in HSE06 is almost never as stable as charge +1, except in Ga-rich films with no In. Its form relaxes to another structure in HSE06.", "r²SCAN": -0.11}, {"member": "cell 5, site 128", "note": "Its form leaves a lasting rearrangement of the film. Its form lies over another that a wider search found at its site. Its form is of a sort that in HSE06 is almost never as stable as charge +1, except in Ga-rich films with no In.", "r²SCAN": -0.1}, {"member": "cell 5, site 147", "note": "Its form lies over another that a wider search found at its site. Its form is of a sort that in HSE06 is almost never as stable as charge +1, except in Ga-rich films with no In.", "r²SCAN": -0.02}, {"member": "cell 5, site 150", "note": "Its form leaves a lasting rearrangement of the film. Its form is of a sort that in HSE06 is almost never as stable as charge +1, except in Ga-rich films with no In.", "r²SCAN": -0.02}, {"member": "cell 6, site 101", "note": "Its form leaves a lasting rearrangement of the film. Its form is of a sort that in HSE06 is almost never as stable as charge +1, except in Ga-rich films with no In.", "r²SCAN": -0.09}, {"member": "cell 6, site 110", "note": "Its form is shallow in r²SCAN, and may ionise in a larger cell. Its form is of a sort that in HSE06 is almost never as stable as charge +1, except in Ga-rich films with no In. Its form relaxes to another structure in HSE06.", "r²SCAN": -0.01}, {"member": "cell 6, site 127", "note": "Its form leaves a lasting rearrangement of the film. Its form is of a sort that in HSE06 is almost never as stable as charge +1, except in Ga-rich films with no In.", "r²SCAN": 0.0}, {"member": "cell 6, site 141", "note": "Its form leaves a lasting rearrangement of the film. Its form is of a sort that in HSE06 is almost never as stable as charge +1, except in Ga-rich films with no In.", "r²SCAN": 0.09}, {"member": "cell 7, site 123", "note": "Its form is of a sort that in HSE06 is almost never as stable as charge +1, except in Ga-rich films with no In.", "r²SCAN": -0.04}, {"member": "cell 7, site 80", "note": "Its form is of a sort that in HSE06 is almost never as stable as charge +1, except in Ga-rich films with no In.", "r²SCAN": -0.06}, {"member": "cell 7, site 85", "note": "Its form is of a sort that in HSE06 is almost never as stable as charge +1, except in Ga-rich films with no In.", "r²SCAN": -0.05}, {"member": "cell 7, site 94", "note": "Its form lies over another that a wider search found at its site. Its form is of a sort that in HSE06 is almost never as stable as charge +1, except in Ga-rich films with no In.", "r²SCAN": -0.04}, {"member": "cell 8, site 111", "note": "Its form leaves a lasting rearrangement of the film. Its form is of a sort that in HSE06 is almost never as stable as charge +1, except in Ga-rich films with no In.", "r²SCAN": -0.07}, {"member": "cell 8, site 131", "note": "Its form leaves a lasting rearrangement of the film. Its form is of a sort that in HSE06 is almost never as stable as charge +1, except in Ga-rich films with no In.", "r²SCAN": -0.07}, {"member": "cell 8, site 93", "note": "Its form is of a sort that in HSE06 is almost never as stable as charge +1, except in Ga-rich films with no In.", "r²SCAN": -0.08}, {"member": "cell 8, site 99", "note": "Its form is shallow in r²SCAN, and may ionise in a larger cell. Its form lies over another that a wider search found at its site. Its form is of a sort that in HSE06 is almost never as stable as charge +1, except in Ga-rich films with no In.", "r²SCAN": -0.18}]}, {"quantity": "the change from the perfect film in the number of the cell's O other than a hydroxyl's with an initial-state shift of over +0.8 eV at charge −1 (with two electrons trapped on metals)", "methods_and_checks": ["Plane-wave PAW DFT in VASP 6.6.1, with the potentials In_d, Ga_d_GW, Zn, O and H, at 450 eV, in a periodic amorphous cell of about 72 metal atoms, made self-consistent at the one k-point (¼, ¼, ¼). Each run begins with a rough one in PBEsol, which in a charged cell gives a BRMIX warning, as it starts from neutral atoms. Every run is a single point at a structure that r²SCAN relaxed in our DFT code, in a cell that a learned potential had quenched. A defect's structure is a minimum from a search about one site. It needn't be the lowest there, nor its charge the stable one. The cell has one defect for about 100 O, and a uniform background cancels any charge. Its O are matched to the perfect film's by the least movement, which also names any vacant site, and a distance from the defect is from the nearest of that site and its H. r²SCAN and LAK are meta-GGAs, and HSE06 is a screened hybrid. A shift is a core electron's binding energy, as XPS sees it, less its element's mean in the perfect cell. An initial-state shift has no hole, and is that of the depth of r²SCAN's 1s level, for the metals too. A shift with the hole comes from the cost in total energy of taking an electron from one atom's O 1s, In 3d, Ga 2p or Zn 2p shell and out of the cell, while the valence electrons relax, without spin, and the atoms and the other core electrons are held. That cost less the 1s level's depth is set against its mean over eight O, or two atoms of that metal, drawn at random from the perfect cell, and the difference is added to the initial-state shift. A defect's cell is aligned with the perfect one on the levels of the half of the atoms that lie furthest from the defect. The atoms described are any hydroxyl's O, the nearest metal to any H on metal and, where electrons are trapped, the nearby metal or pair of metals whose spheres gain most s electrons in r²SCAN. Beside an H, those must also match the metals that hold the electrons in our DFT code. If that leaves no O or no metal, the most changed one is added, which is that within 4 Å whose 1s level the defect moves most, up or down. In, Ga and Zn count as bonded to O within 2.65, 2.35 and 2.5 Å, and to H within 2.45, 2.2 and 2.25, and H to O within 1.3. An initial-state shift can have the wrong sign beside a defect: in our first 450 or so defects, r²SCAN's hole added 0.4 to 1.0 eV at a hydroxyl, and took 0.3 to 1.0 eV from a metal with trapped electrons, 0.2 ± 0.1 from a hydride's metal and 0.1 ± 0.2 from an O beside a vacancy. Beside a charged defect that was alone, with no free carriers, the shifts would be roughly 0.2 eV higher for each positive charge and lower for each negative one, which can be 100% of them, and that isn't added. The few drawn atoms leave the zero of the shifts with a hole unsure by about 0.04 eV, or 8% of a shift of 0.5 eV. In five defects' cells, a cutoff of 600 eV or four k-points moved r²SCAN's shifts by at most 0.01 eV, or 2% of their mean size. Between gases, such shifts were within about 5% of those of PySCF with all electrons, though each metal had only two or three gases. No larger cell was tried, and no second code has repeated a film. Against hydroxyls' measured O 1s shifts in eight crystalline hydroxides and oxyhydroxides, r²SCAN's were 14% (0.16 eV) off on average, mostly too small, which passes our bar of 25%. LAK's and HSE06's were 12% off. In amorphous InGaZnO₄, ZnGa₂O₄ and ZnAl₂O₄, seven separations of O 1s from a metal's line, less the same in that metal's own oxide, were 92% (0.23 eV) off in r²SCAN, which misses that bar, though the sources themselves scatter by 0.1 to 0.3 eV. The shifts of metal–metal bonds in GaSe and InSe had the right sign and were 33% too small, but are too few for a test. No shift at a vacancy or a hydride was checked."], "members": [{"member": "cell 1, site 114", "note": "Its form is of a sort that in HSE06 is almost never as stable as charge +1, except in Ga-rich films with no In.", "r²SCAN": 1.0}, {"member": "cell 1, site 116", "note": "Its form is of a sort that in HSE06 is almost never as stable as charge +1, except in Ga-rich films with no In.", "r²SCAN": 1.0}, {"member": "cell 1, site 151", "note": "Its form leaves a lasting rearrangement of the film. Its form is of a sort that in HSE06 is almost never as stable as charge +1, except in Ga-rich films with no In.", "r²SCAN": 0.0}, {"member": "cell 1, site 81", "note": "Its form is of a sort that in HSE06 is almost never as stable as charge +1, except in Ga-rich films with no In.", "r²SCAN": 1.0}, {"member": "cell 2, site 125", "note": "Its form leaves a lasting rearrangement of the film. Its form is of a sort that in HSE06 is almost never as stable as charge +1, except in Ga-rich films with no In.", "r²SCAN": 0.0}, {"member": "cell 2, site 177", "note": "Its form is of a sort that in HSE06 is almost never as stable as charge +1, except in Ga-rich films with no In.", "r²SCAN": 1.0}, {"member": "cell 2, site 84", "note": "Its form is of a sort that in HSE06 is almost never as stable as charge +1, except in Ga-rich films with no In.", "r²SCAN": 0.0}, {"member": "cell 2, site 98", "note": "Its form leaves a lasting rearrangement of the film. Its form is of a sort that in HSE06 is almost never as stable as charge +1, except in Ga-rich films with no In.", "r²SCAN": 0.0}, {"member": "cell 3, site 151", "note": "Its form is of a sort that in HSE06 is almost never as stable as charge +1, except in Ga-rich films with no In.", "r²SCAN": -2.0}, {"member": "cell 3, site 161", "note": "Its form leaves a lasting rearrangement of the film. Its form is of a sort that in HSE06 is almost never as stable as charge +1, except in Ga-rich films with no In.", "r²SCAN": 0.0}, {"member": "cell 3, site 167", "note": "Its form leaves a lasting rearrangement of the film. Its form is of a sort that in HSE06 is almost never as stable as charge +1, except in Ga-rich films with no In.", "r²SCAN": 0.0}, {"member": "cell 3, site 95", "note": "Its form leaves a lasting rearrangement of the film. Its form is of a sort that in HSE06 is almost never as stable as charge +1, except in Ga-rich films with no In.", "r²SCAN": 0.0}, {"member": "cell 4, site 106", "note": "Its form is of a sort that in HSE06 is almost never as stable as charge +1, except in Ga-rich films with no In.", "r²SCAN": 0.0}, {"member": "cell 4, site 110", "note": "Its form leaves a lasting rearrangement of the film. Its form lies over another that a wider search found at its site. Its form is of a sort that in HSE06 is almost never as stable as charge +1, except in Ga-rich films with no In.", "r²SCAN": -1.0}, {"member": "cell 4, site 110, from a search of the whole cell", "note": "Its form leaves a lasting rearrangement of the film. Its form is of a sort that in HSE06 is almost never as stable as charge +1, except in Ga-rich films with no In. Its form relaxes to another structure in HSE06.", "r²SCAN": -1.0}, {"member": "cell 4, site 140", "note": "Its form leaves a lasting rearrangement of the film. Its form is of a sort that in HSE06 is almost never as stable as charge +1, except in Ga-rich films with no In.", "r²SCAN": 0.0}, {"member": "cell 4, site 73", "note": "Its form leaves a lasting rearrangement of the film. Its form is of a sort that in HSE06 is almost never as stable as charge +1, except in Ga-rich films with no In.", "r²SCAN": 0.0}, {"member": "cell 5, site 119", "note": "Its form is of a sort that in HSE06 is almost never as stable as charge +1, except in Ga-rich films with no In. Its form relaxes to another structure in HSE06.", "r²SCAN": 1.0}, {"member": "cell 5, site 128", "note": "Its form leaves a lasting rearrangement of the film. Its form lies over another that a wider search found at its site. Its form is of a sort that in HSE06 is almost never as stable as charge +1, except in Ga-rich films with no In.", "r²SCAN": 1.0}, {"member": "cell 5, site 147", "note": "Its form lies over another that a wider search found at its site. Its form is of a sort that in HSE06 is almost never as stable as charge +1, except in Ga-rich films with no In.", "r²SCAN": 0.0}, {"member": "cell 5, site 150", "note": "Its form leaves a lasting rearrangement of the film. Its form is of a sort that in HSE06 is almost never as stable as charge +1, except in Ga-rich films with no In.", "r²SCAN": 0.0}, {"member": "cell 6, site 101", "note": "Its form leaves a lasting rearrangement of the film. Its form is of a sort that in HSE06 is almost never as stable as charge +1, except in Ga-rich films with no In.", "r²SCAN": -1.0}, {"member": "cell 6, site 110", "note": "Its form is shallow in r²SCAN, and may ionise in a larger cell. Its form is of a sort that in HSE06 is almost never as stable as charge +1, except in Ga-rich films with no In. Its form relaxes to another structure in HSE06.", "r²SCAN": 1.0}, {"member": "cell 6, site 127", "note": "Its form leaves a lasting rearrangement of the film. Its form is of a sort that in HSE06 is almost never as stable as charge +1, except in Ga-rich films with no In.", "r²SCAN": 1.0}, {"member": "cell 6, site 141", "note": "Its form leaves a lasting rearrangement of the film. Its form is of a sort that in HSE06 is almost never as stable as charge +1, except in Ga-rich films with no In.", "r²SCAN": -1.0}, {"member": "cell 7, site 123", "note": "Its form is of a sort that in HSE06 is almost never as stable as charge +1, except in Ga-rich films with no In.", "r²SCAN": -1.0}, {"member": "cell 7, site 80", "note": "Its form is of a sort that in HSE06 is almost never as stable as charge +1, except in Ga-rich films with no In.", "r²SCAN": 0.0}, {"member": "cell 7, site 85", "note": "Its form is of a sort that in HSE06 is almost never as stable as charge +1, except in Ga-rich films with no In.", "r²SCAN": -2.0}, {"member": "cell 7, site 94", "note": "Its form lies over another that a wider search found at its site. Its form is of a sort that in HSE06 is almost never as stable as charge +1, except in Ga-rich films with no In.", "r²SCAN": 0.0}, {"member": "cell 8, site 111", "note": "Its form leaves a lasting rearrangement of the film. Its form is of a sort that in HSE06 is almost never as stable as charge +1, except in Ga-rich films with no In.", "r²SCAN": 0.0}, {"member": "cell 8, site 131", "note": "Its form leaves a lasting rearrangement of the film. Its form is of a sort that in HSE06 is almost never as stable as charge +1, except in Ga-rich films with no In.", "r²SCAN": 0.0}, {"member": "cell 8, site 93", "note": "Its form is of a sort that in HSE06 is almost never as stable as charge +1, except in Ga-rich films with no In.", "r²SCAN": 0.0}, {"member": "cell 8, site 99", "note": "Its form is shallow in r²SCAN, and may ionise in a larger cell. Its form lies over another that a wider search found at its site. Its form is of a sort that in HSE06 is almost never as stable as charge +1, except in Ga-rich films with no In.", "r²SCAN": 0.0}]}, {"quantity": "the change from the perfect film in the mean initial-state shift of the O other than a hydroxyl's within 4 Å of the defect at charge +1, in eV", "methods_and_checks": ["Plane-wave PAW DFT in VASP 6.6.1, with the potentials In_d, Ga_d_GW, Zn, O and H, at 450 eV, in a periodic amorphous cell of about 72 metal atoms, made self-consistent at the one k-point (¼, ¼, ¼). Each run begins with a rough one in PBEsol, which in a charged cell gives a BRMIX warning, as it starts from neutral atoms. Every run is a single point at a structure that r²SCAN relaxed in our DFT code, in a cell that a learned potential had quenched. A defect's structure is a minimum from a search about one site. It needn't be the lowest there, nor its charge the stable one. The cell has one defect for about 100 O, and a uniform background cancels any charge. Its O are matched to the perfect film's by the least movement, which also names any vacant site, and a distance from the defect is from the nearest of that site and its H. r²SCAN and LAK are meta-GGAs, and HSE06 is a screened hybrid. A shift is a core electron's binding energy, as XPS sees it, less its element's mean in the perfect cell. An initial-state shift has no hole, and is that of the depth of r²SCAN's 1s level, for the metals too. A shift with the hole comes from the cost in total energy of taking an electron from one atom's O 1s, In 3d, Ga 2p or Zn 2p shell and out of the cell, while the valence electrons relax, without spin, and the atoms and the other core electrons are held. That cost less the 1s level's depth is set against its mean over eight O, or two atoms of that metal, drawn at random from the perfect cell, and the difference is added to the initial-state shift. A defect's cell is aligned with the perfect one on the levels of the half of the atoms that lie furthest from the defect. The atoms described are any hydroxyl's O, the nearest metal to any H on metal and, where electrons are trapped, the nearby metal or pair of metals whose spheres gain most s electrons in r²SCAN. Beside an H, those must also match the metals that hold the electrons in our DFT code. If that leaves no O or no metal, the most changed one is added, which is that within 4 Å whose 1s level the defect moves most, up or down. In, Ga and Zn count as bonded to O within 2.65, 2.35 and 2.5 Å, and to H within 2.45, 2.2 and 2.25, and H to O within 1.3. An initial-state shift can have the wrong sign beside a defect: in our first 450 or so defects, r²SCAN's hole added 0.4 to 1.0 eV at a hydroxyl, and took 0.3 to 1.0 eV from a metal with trapped electrons, 0.2 ± 0.1 from a hydride's metal and 0.1 ± 0.2 from an O beside a vacancy. Beside a charged defect that was alone, with no free carriers, the shifts would be roughly 0.2 eV higher for each positive charge and lower for each negative one, which can be 100% of them, and that isn't added. The few drawn atoms leave the zero of the shifts with a hole unsure by about 0.04 eV, or 8% of a shift of 0.5 eV. In five defects' cells, a cutoff of 600 eV or four k-points moved r²SCAN's shifts by at most 0.01 eV, or 2% of their mean size. Between gases, such shifts were within about 5% of those of PySCF with all electrons, though each metal had only two or three gases. No larger cell was tried, and no second code has repeated a film. Against hydroxyls' measured O 1s shifts in eight crystalline hydroxides and oxyhydroxides, r²SCAN's were 14% (0.16 eV) off on average, mostly too small, which passes our bar of 25%. LAK's and HSE06's were 12% off. In amorphous InGaZnO₄, ZnGa₂O₄ and ZnAl₂O₄, seven separations of O 1s from a metal's line, less the same in that metal's own oxide, were 92% (0.23 eV) off in r²SCAN, which misses that bar, though the sources themselves scatter by 0.1 to 0.3 eV. The shifts of metal–metal bonds in GaSe and InSe had the right sign and were 33% too small, but are too few for a test. No shift at a vacancy or a hydride was checked."], "members": [{"member": "cell 1, site 114", "r²SCAN": 0.23}, {"member": "cell 1, site 116", "r²SCAN": 0.12}, {"member": "cell 1, site 151", "r²SCAN": 0.22}, {"member": "cell 1, site 81", "r²SCAN": 0.1}, {"member": "cell 2, site 125", "r²SCAN": 0.09}, {"member": "cell 2, site 177", "note": "Its form leaves a lasting rearrangement of the film.", "r²SCAN": 0.07}, {"member": "cell 2, site 84", "r²SCAN": 0.16}, {"member": "cell 2, site 98", "note": "Its form lies over another that a wider search found at its site.", "r²SCAN": 0.18}, {"member": "cell 2, site 98, from a later search", "note": "Its form leaves a lasting rearrangement of the film.", "r²SCAN": 0.03}, {"member": "cell 3, site 151", "r²SCAN": 0.15}, {"member": "cell 3, site 161", "r²SCAN": 0.12}, {"member": "cell 3, site 167", "note": "Its form leaves a lasting rearrangement of the film.", "r²SCAN": -0.06}, {"member": "cell 3, site 95", "note": "Its form leaves a lasting rearrangement of the film.", "r²SCAN": -0.02}, {"member": "cell 4, site 106", "r²SCAN": 0.05}, {"member": "cell 4, site 110", "note": "Its form leaves a lasting rearrangement of the film.", "r²SCAN": 0.05}, {"member": "cell 4, site 140", "note": "Its form leaves a lasting rearrangement of the film.", "r²SCAN": 0.06}, {"member": "cell 4, site 73", "r²SCAN": 0.23}, {"member": "cell 5, site 119", "r²SCAN": 0.11}, {"member": "cell 5, site 128", "note": "Its form leaves a lasting rearrangement of the film.", "r²SCAN": 0.05}, {"member": "cell 5, site 147", "r²SCAN": 0.17}, {"member": "cell 5, site 150", "r²SCAN": 0.21}, {"member": "cell 6, site 110", "r²SCAN": 0.18}, {"member": "cell 6, site 127", "r²SCAN": 0.04}, {"member": "cell 6, site 141", "r²SCAN": 0.22}, {"member": "cell 7, site 123", "r²SCAN": 0.12}, {"member": "cell 7, site 80", "note": "Its form lies over another that a wider search found at its site.", "r²SCAN": 0.24}, {"member": "cell 7, site 85", "r²SCAN": 0.18}, {"member": "cell 7, site 94", "r²SCAN": 0.17}, {"member": "cell 8, site 111", "r²SCAN": 0.06}, {"member": "cell 8, site 131", "note": "Its form leaves a lasting rearrangement of the film.", "r²SCAN": -0.05}, {"member": "cell 8, site 93", "r²SCAN": 0.08}, {"member": "cell 8, site 99", "r²SCAN": -0.03}]}, {"quantity": "the change from the perfect film in the number of the cell's O other than a hydroxyl's with an initial-state shift of over +0.8 eV at charge +1", "methods_and_checks": ["Plane-wave PAW DFT in VASP 6.6.1, with the potentials In_d, Ga_d_GW, Zn, O and H, at 450 eV, in a periodic amorphous cell of about 72 metal atoms, made self-consistent at the one k-point (¼, ¼, ¼). Each run begins with a rough one in PBEsol, which in a charged cell gives a BRMIX warning, as it starts from neutral atoms. Every run is a single point at a structure that r²SCAN relaxed in our DFT code, in a cell that a learned potential had quenched. A defect's structure is a minimum from a search about one site. It needn't be the lowest there, nor its charge the stable one. The cell has one defect for about 100 O, and a uniform background cancels any charge. Its O are matched to the perfect film's by the least movement, which also names any vacant site, and a distance from the defect is from the nearest of that site and its H. r²SCAN and LAK are meta-GGAs, and HSE06 is a screened hybrid. A shift is a core electron's binding energy, as XPS sees it, less its element's mean in the perfect cell. An initial-state shift has no hole, and is that of the depth of r²SCAN's 1s level, for the metals too. A shift with the hole comes from the cost in total energy of taking an electron from one atom's O 1s, In 3d, Ga 2p or Zn 2p shell and out of the cell, while the valence electrons relax, without spin, and the atoms and the other core electrons are held. That cost less the 1s level's depth is set against its mean over eight O, or two atoms of that metal, drawn at random from the perfect cell, and the difference is added to the initial-state shift. A defect's cell is aligned with the perfect one on the levels of the half of the atoms that lie furthest from the defect. The atoms described are any hydroxyl's O, the nearest metal to any H on metal and, where electrons are trapped, the nearby metal or pair of metals whose spheres gain most s electrons in r²SCAN. Beside an H, those must also match the metals that hold the electrons in our DFT code. If that leaves no O or no metal, the most changed one is added, which is that within 4 Å whose 1s level the defect moves most, up or down. In, Ga and Zn count as bonded to O within 2.65, 2.35 and 2.5 Å, and to H within 2.45, 2.2 and 2.25, and H to O within 1.3. An initial-state shift can have the wrong sign beside a defect: in our first 450 or so defects, r²SCAN's hole added 0.4 to 1.0 eV at a hydroxyl, and took 0.3 to 1.0 eV from a metal with trapped electrons, 0.2 ± 0.1 from a hydride's metal and 0.1 ± 0.2 from an O beside a vacancy. Beside a charged defect that was alone, with no free carriers, the shifts would be roughly 0.2 eV higher for each positive charge and lower for each negative one, which can be 100% of them, and that isn't added. The few drawn atoms leave the zero of the shifts with a hole unsure by about 0.04 eV, or 8% of a shift of 0.5 eV. In five defects' cells, a cutoff of 600 eV or four k-points moved r²SCAN's shifts by at most 0.01 eV, or 2% of their mean size. Between gases, such shifts were within about 5% of those of PySCF with all electrons, though each metal had only two or three gases. No larger cell was tried, and no second code has repeated a film. Against hydroxyls' measured O 1s shifts in eight crystalline hydroxides and oxyhydroxides, r²SCAN's were 14% (0.16 eV) off on average, mostly too small, which passes our bar of 25%. LAK's and HSE06's were 12% off. In amorphous InGaZnO₄, ZnGa₂O₄ and ZnAl₂O₄, seven separations of O 1s from a metal's line, less the same in that metal's own oxide, were 92% (0.23 eV) off in r²SCAN, which misses that bar, though the sources themselves scatter by 0.1 to 0.3 eV. The shifts of metal–metal bonds in GaSe and InSe had the right sign and were 33% too small, but are too few for a test. No shift at a vacancy or a hydride was checked."], "members": [{"member": "cell 1, site 114", "r²SCAN": 1.0}, {"member": "cell 1, site 116", "r²SCAN": 1.0}, {"member": "cell 1, site 151", "r²SCAN": 0.0}, {"member": "cell 1, site 81", "r²SCAN": 1.0}, {"member": "cell 2, site 125", "r²SCAN": 1.0}, {"member": "cell 2, site 177", "note": "Its form leaves a lasting rearrangement of the film.", "r²SCAN": 3.0}, {"member": "cell 2, site 84", "r²SCAN": 0.0}, {"member": "cell 2, site 98", "note": "Its form lies over another that a wider search found at its site.", "r²SCAN": 1.0}, {"member": "cell 2, site 98, from a later search", "note": "Its form leaves a lasting rearrangement of the film.", "r²SCAN": 0.0}, {"member": "cell 3, site 151", "r²SCAN": 0.0}, {"member": "cell 3, site 161", "r²SCAN": 2.0}, {"member": "cell 3, site 167", "note": "Its form leaves a lasting rearrangement of the film.", "r²SCAN": 1.0}, {"member": "cell 3, site 95", "note": "Its form leaves a lasting rearrangement of the film.", "r²SCAN": -2.0}, {"member": "cell 4, site 106", "r²SCAN": 1.0}, {"member": "cell 4, site 110", "note": "Its form leaves a lasting rearrangement of the film.", "r²SCAN": 1.0}, {"member": "cell 4, site 140", "note": "Its form leaves a lasting rearrangement of the film.", "r²SCAN": 2.0}, {"member": "cell 4, site 73", "r²SCAN": 3.0}, {"member": "cell 5, site 119", "r²SCAN": 0.0}, {"member": "cell 5, site 128", "note": "Its form leaves a lasting rearrangement of the film.", "r²SCAN": 1.0}, {"member": "cell 5, site 147", "r²SCAN": 0.0}, {"member": "cell 5, site 150", "r²SCAN": 0.0}, {"member": "cell 6, site 110", "r²SCAN": 5.0}, {"member": "cell 6, site 127", "r²SCAN": 0.0}, {"member": "cell 6, site 141", "r²SCAN": 1.0}, {"member": "cell 7, site 123", "r²SCAN": 1.0}, {"member": "cell 7, site 80", "note": "Its form lies over another that a wider search found at its site.", "r²SCAN": 1.0}, {"member": "cell 7, site 85", "r²SCAN": 0.0}, {"member": "cell 7, site 94", "r²SCAN": 1.0}, {"member": "cell 8, site 111", "r²SCAN": 0.0}, {"member": "cell 8, site 131", "note": "Its form leaves a lasting rearrangement of the film.", "r²SCAN": 1.0}, {"member": "cell 8, site 93", "r²SCAN": 0.0}, {"member": "cell 8, site 99", "r²SCAN": 0.0}]}, {"quantity": "the Ga 2p shift of the nearest metal to an H on metal at charge −1, with the hole, in eV", "methods_and_checks": ["Plane-wave PAW DFT in VASP 6.6.1, with the potentials In_d, Ga_d_GW, Zn, O and H, at 450 eV, in a periodic amorphous cell of about 72 metal atoms, made self-consistent at the one k-point (¼, ¼, ¼). Each run begins with a rough one in PBEsol, which in a charged cell gives a BRMIX warning, as it starts from neutral atoms. Every run is a single point at a structure that r²SCAN relaxed in our DFT code, in a cell that a learned potential had quenched. A defect's structure is a minimum from a search about one site. It needn't be the lowest there, nor its charge the stable one. The cell has one defect for about 100 O, and a uniform background cancels any charge. Its O are matched to the perfect film's by the least movement, which also names any vacant site, and a distance from the defect is from the nearest of that site and its H. r²SCAN and LAK are meta-GGAs, and HSE06 is a screened hybrid. A shift is a core electron's binding energy, as XPS sees it, less its element's mean in the perfect cell. An initial-state shift has no hole, and is that of the depth of r²SCAN's 1s level, for the metals too. A shift with the hole comes from the cost in total energy of taking an electron from one atom's O 1s, In 3d, Ga 2p or Zn 2p shell and out of the cell, while the valence electrons relax, without spin, and the atoms and the other core electrons are held. That cost less the 1s level's depth is set against its mean over eight O, or two atoms of that metal, drawn at random from the perfect cell, and the difference is added to the initial-state shift. A defect's cell is aligned with the perfect one on the levels of the half of the atoms that lie furthest from the defect. The atoms described are any hydroxyl's O, the nearest metal to any H on metal and, where electrons are trapped, the nearby metal or pair of metals whose spheres gain most s electrons in r²SCAN. Beside an H, those must also match the metals that hold the electrons in our DFT code. If that leaves no O or no metal, the most changed one is added, which is that within 4 Å whose 1s level the defect moves most, up or down. In, Ga and Zn count as bonded to O within 2.65, 2.35 and 2.5 Å, and to H within 2.45, 2.2 and 2.25, and H to O within 1.3. An initial-state shift can have the wrong sign beside a defect: in our first 450 or so defects, r²SCAN's hole added 0.4 to 1.0 eV at a hydroxyl, and took 0.3 to 1.0 eV from a metal with trapped electrons, 0.2 ± 0.1 from a hydride's metal and 0.1 ± 0.2 from an O beside a vacancy. Beside a charged defect that was alone, with no free carriers, the shifts would be roughly 0.2 eV higher for each positive charge and lower for each negative one, which can be 100% of them, and that isn't added. The few drawn atoms leave the zero of the shifts with a hole unsure by about 0.04 eV, or 8% of a shift of 0.5 eV. In five defects' cells, a cutoff of 600 eV or four k-points moved r²SCAN's shifts by at most 0.01 eV, or 2% of their mean size. Between gases, such shifts were within about 5% of those of PySCF with all electrons, though each metal had only two or three gases. No larger cell was tried, and no second code has repeated a film. Against hydroxyls' measured O 1s shifts in eight crystalline hydroxides and oxyhydroxides, r²SCAN's were 14% (0.16 eV) off on average, mostly too small, which passes our bar of 25%. LAK's and HSE06's were 12% off. In amorphous InGaZnO₄, ZnGa₂O₄ and ZnAl₂O₄, seven separations of O 1s from a metal's line, less the same in that metal's own oxide, were 92% (0.23 eV) off in r²SCAN, which misses that bar, though the sources themselves scatter by 0.1 to 0.3 eV. The shifts of metal–metal bonds in GaSe and InSe had the right sign and were 33% too small, but are too few for a test. No shift at a vacancy or a hydride was checked."], "members": [{"member": "cell 1, site 114, Ga 36 (3 O and 1 H)", "note": "Its form is of a sort that usually isn't the lowest at this charge.", "r²SCAN": -0.64, "LAK": -0.65, "HSE06": -0.68}, {"member": "cell 1, site 116, Ga 42 (4 O and 1 H)", "note": "Its form is of a sort that usually isn't the lowest at this charge.", "r²SCAN": -0.43, "LAK": -0.44, "HSE06": -0.43}, {"member": "cell 1, site 151, Ga 71 (5 O and 1 H)", "note": "Its form is of a sort that usually isn't the lowest at this charge.", "r²SCAN": -0.48, "LAK": -0.43, "HSE06": -0.49}, {"member": "cell 1, site 81, Ga 23 (5 O and 1 H)", "note": "Its form is of a sort that usually isn't the lowest at this charge.", "r²SCAN": -0.58, "LAK": -0.55, "HSE06": -0.6}, {"member": "cell 2, site 125, Ga 35 (4 O and 1 H)", "note": "Its form leaves a lasting rearrangement of the film. Its form is of a sort that usually isn't the lowest at this charge.", "r²SCAN": -0.52, "LAK": -0.54, "HSE06": -0.55}, {"member": "cell 2, site 177, Ga 13 (4 O and 1 H)", "note": "Its form is of a sort that usually isn't the lowest at this charge.", "r²SCAN": -0.55, "LAK": -0.56, "HSE06": -0.6}, {"member": "cell 2, site 84, Ga 22 (4 O and 1 H)", "note": "Its form lies over another that a wider search found at its site. Its form is of a sort that usually isn't the lowest at this charge.", "HSE06": -0.3}, {"member": "cell 2, site 98, Ga 67 (3 O and 1 H)", "note": "Its form leaves a lasting rearrangement of the film. Its form is of a sort that usually isn't the lowest at this charge.", "r²SCAN": -0.47, "LAK": -0.5, "HSE06": -0.53}, {"member": "cell 3, site 151, Ga 29 (4 O and 1 H)", "note": "Its form is of a sort that usually isn't the lowest at this charge.", "r²SCAN": -0.45, "LAK": -0.48, "HSE06": -0.49}, {"member": "cell 3, site 161, Ga 31 (3 O and 1 H)", "note": "Its form leaves a lasting rearrangement of the film. Its form is of a sort that usually isn't the lowest at this charge.", "r²SCAN": 0.12, "LAK": 0.11, "HSE06": 0.1}, {"member": "cell 3, site 167, Ga 56 (3 O and 1 H)", "note": "Its form is of a sort that usually isn't the lowest at this charge.", "r²SCAN": -0.36, "LAK": -0.41, "HSE06": -0.4}, {"member": "cell 3, site 95, Ga 55 (3 O and 1 H)", "note": "Its form is of a sort that usually isn't the lowest at this charge.", "r²SCAN": -0.17, "LAK": -0.18, "HSE06": -0.21}, {"member": "cell 4, site 106, Ga 34 (4 O and 1 H)", "note": "Its form is of a sort that usually isn't the lowest at this charge.", "r²SCAN": -0.32, "LAK": -0.3, "HSE06": -0.34}, {"member": "cell 4, site 110, Ga 43 (3 O and 1 H)", "note": "Its form leaves a lasting rearrangement of the film. Its form is of a sort that usually isn't the lowest at this charge.", "r²SCAN": -0.38, "LAK": -0.35, "HSE06": -0.43}, {"member": "cell 4, site 140, Ga 37 (5 O and 1 H)", "note": "Its form is of a sort that usually isn't the lowest at this charge.", "r²SCAN": 0.05, "LAK": 0.09, "HSE06": 0.05}, {"member": "cell 4, site 73, Ga 42 (3 O and 1 H)", "note": "Its form is of a sort that usually isn't the lowest at this charge.", "r²SCAN": -0.24, "LAK": -0.23}, {"member": "cell 5, site 119, Ga 13 (3 O and 1 H)", "note": "Its form is of a sort that usually isn't the lowest at this charge.", "r²SCAN": -0.56, "LAK": -0.55, "HSE06": -0.6}, {"member": "cell 5, site 147, Ga 43 (4 O and 1 H)", "note": "Its form is of a sort that usually isn't the lowest at this charge.", "r²SCAN": -0.53, "LAK": -0.54, "HSE06": -0.56}, {"member": "cell 5, site 150, Ga 37 (4 O and 1 H)", "note": "Its form is of a sort that usually isn't the lowest at this charge.", "r²SCAN": -0.6, "LAK": -0.58, "HSE06": -0.62}, {"member": "cell 6, site 101, Ga 58 (4 O and 1 H)", "note": "Its form is of a sort that usually isn't the lowest at this charge.", "r²SCAN": -0.46, "LAK": -0.42, "HSE06": -0.51}, {"member": "cell 6, site 110, Ga 21 (3 O and 1 H)", "note": "Its form is of a sort that usually isn't the lowest at this charge.", "r²SCAN": -0.29, "HSE06": -0.32}, {"member": "cell 7, site 123, Ga 28 (4 O and 1 H)", "note": "Its form is of a sort that usually isn't the lowest at this charge.", "r²SCAN": 0.24, "LAK": 0.24, "HSE06": 0.26}, {"member": "cell 7, site 80, Ga 69 (3 O and 1 H)", "note": "Its form is of a sort that usually isn't the lowest at this charge.", "r²SCAN": -0.19, "LAK": -0.23, "HSE06": -0.21}, {"member": "cell 7, site 85, Ga 56 (3 O and 1 H)", "note": "Its form is of a sort that usually isn't the lowest at this charge.", "r²SCAN": -0.18, "LAK": -0.19, "HSE06": -0.22}, {"member": "cell 7, site 94, Ga 40 (4 O and 1 H)", "note": "Its form is of a sort that usually isn't the lowest at this charge.", "r²SCAN": 0.02, "LAK": 0.03, "HSE06": 0.0}, {"member": "cell 8, site 111, Ga 45 (5 O and 1 H)", "note": "Its form is of a sort that usually isn't the lowest at this charge.", "r²SCAN": -0.41, "LAK": -0.38, "HSE06": -0.43}, {"member": "cell 8, site 131, Ga 42 (3 O and 1 H)", "note": "Its form leaves a lasting rearrangement of the film. Its form is of a sort that usually isn't the lowest at this charge.", "r²SCAN": 0.07, "LAK": 0.04, "HSE06": 0.05}, {"member": "cell 8, site 93, Ga 40 (3 O and 1 H)", "note": "Its form is of a sort that usually isn't the lowest at this charge.", "r²SCAN": -0.11, "LAK": -0.1, "HSE06": -0.14}, {"member": "cell 8, site 99, Ga 58 (3 O and 1 H)", "note": "Its form is of a sort that usually isn't the lowest at this charge.", "r²SCAN": -0.05, "LAK": -0.07, "HSE06": -0.08}]}, {"quantity": "the Ga 2p shift of the most changed metal within 4 Å at charge +1, with the hole, in eV", "methods_and_checks": ["Plane-wave PAW DFT in VASP 6.6.1, with the potentials In_d, Ga_d_GW, Zn, O and H, at 450 eV, in a periodic amorphous cell of about 72 metal atoms, made self-consistent at the one k-point (¼, ¼, ¼). Each run begins with a rough one in PBEsol, which in a charged cell gives a BRMIX warning, as it starts from neutral atoms. Every run is a single point at a structure that r²SCAN relaxed in our DFT code, in a cell that a learned potential had quenched. A defect's structure is a minimum from a search about one site. It needn't be the lowest there, nor its charge the stable one. The cell has one defect for about 100 O, and a uniform background cancels any charge. Its O are matched to the perfect film's by the least movement, which also names any vacant site, and a distance from the defect is from the nearest of that site and its H. r²SCAN and LAK are meta-GGAs, and HSE06 is a screened hybrid. A shift is a core electron's binding energy, as XPS sees it, less its element's mean in the perfect cell. An initial-state shift has no hole, and is that of the depth of r²SCAN's 1s level, for the metals too. A shift with the hole comes from the cost in total energy of taking an electron from one atom's O 1s, In 3d, Ga 2p or Zn 2p shell and out of the cell, while the valence electrons relax, without spin, and the atoms and the other core electrons are held. That cost less the 1s level's depth is set against its mean over eight O, or two atoms of that metal, drawn at random from the perfect cell, and the difference is added to the initial-state shift. A defect's cell is aligned with the perfect one on the levels of the half of the atoms that lie furthest from the defect. The atoms described are any hydroxyl's O, the nearest metal to any H on metal and, where electrons are trapped, the nearby metal or pair of metals whose spheres gain most s electrons in r²SCAN. Beside an H, those must also match the metals that hold the electrons in our DFT code. If that leaves no O or no metal, the most changed one is added, which is that within 4 Å whose 1s level the defect moves most, up or down. In, Ga and Zn count as bonded to O within 2.65, 2.35 and 2.5 Å, and to H within 2.45, 2.2 and 2.25, and H to O within 1.3. An initial-state shift can have the wrong sign beside a defect: in our first 450 or so defects, r²SCAN's hole added 0.4 to 1.0 eV at a hydroxyl, and took 0.3 to 1.0 eV from a metal with trapped electrons, 0.2 ± 0.1 from a hydride's metal and 0.1 ± 0.2 from an O beside a vacancy. Beside a charged defect that was alone, with no free carriers, the shifts would be roughly 0.2 eV higher for each positive charge and lower for each negative one, which can be 100% of them, and that isn't added. The few drawn atoms leave the zero of the shifts with a hole unsure by about 0.04 eV, or 8% of a shift of 0.5 eV. In five defects' cells, a cutoff of 600 eV or four k-points moved r²SCAN's shifts by at most 0.01 eV, or 2% of their mean size. Between gases, such shifts were within about 5% of those of PySCF with all electrons, though each metal had only two or three gases. No larger cell was tried, and no second code has repeated a film. Against hydroxyls' measured O 1s shifts in eight crystalline hydroxides and oxyhydroxides, r²SCAN's were 14% (0.16 eV) off on average, mostly too small, which passes our bar of 25%. LAK's and HSE06's were 12% off. In amorphous InGaZnO₄, ZnGa₂O₄ and ZnAl₂O₄, seven separations of O 1s from a metal's line, less the same in that metal's own oxide, were 92% (0.23 eV) off in r²SCAN, which misses that bar, though the sources themselves scatter by 0.1 to 0.3 eV. The shifts of metal–metal bonds in GaSe and InSe had the right sign and were 33% too small, but are too few for a test. No shift at a vacancy or a hydride was checked."], "members": [{"member": "cell 1, site 114, Ga 38 (4 O)", "r²SCAN": 0.5, "LAK": 0.48, "HSE06": 0.55}, {"member": "cell 1, site 116, Ga 41 (5 O)", "r²SCAN": -0.17, "HSE06": -0.17}, {"member": "cell 1, site 151, Ga 30 (4 O)", "r²SCAN": 0.09, "LAK": 0.1, "HSE06": 0.1}, {"member": "cell 2, site 125, Ga 29 (4 O)", "r²SCAN": 0.19, "LAK": 0.16, "HSE06": 0.18}, {"member": "cell 2, site 177, Ga 65 (5 O)", "note": "Its form leaves a lasting rearrangement of the film.", "r²SCAN": 0.21, "LAK": 0.19, "HSE06": 0.23}, {"member": "cell 2, site 84, Ga 58 (4 O)", "r²SCAN": -0.01, "LAK": -0.04, "HSE06": -0.01}, {"member": "cell 2, site 98, Ga 45 (5 O)", "note": "Its form lies over another that a wider search found at its site.", "r²SCAN": 0.69, "LAK": 0.73, "HSE06": 0.7}, {"member": "cell 3, site 151, Ga 17 (4 O)", "r²SCAN": 0.01, "LAK": -0.03, "HSE06": 0.0}, {"member": "cell 3, site 167, Ga 24 (4 O)", "note": "Its form leaves a lasting rearrangement of the film.", "r²SCAN": 0.05, "LAK": 0.01, "HSE06": 0.08}, {"member": "cell 3, site 95, Ga 67 (4 O)", "note": "Its form leaves a lasting rearrangement of the film.", "r²SCAN": -0.12, "LAK": -0.17}, {"member": "cell 4, site 106, Ga 46 (6 O)", "r²SCAN": 0.25, "LAK": 0.32, "HSE06": 0.25}, {"member": "cell 4, site 140, Ga 66 (4 O)", "note": "Its form leaves a lasting rearrangement of the film.", "r²SCAN": 0.2, "LAK": 0.21, "HSE06": 0.2}, {"member": "cell 4, site 73, Ga 17 (4 O)", "r²SCAN": 0.37, "LAK": 0.39, "HSE06": 0.39}, {"member": "cell 5, site 128, Ga 34 (5 O)", "note": "Its form leaves a lasting rearrangement of the film.", "r²SCAN": -0.31, "LAK": -0.29, "HSE06": -0.32}, {"member": "cell 5, site 147, Ga 47 (5 O)", "r²SCAN": 0.31, "LAK": 0.35, "HSE06": 0.34}, {"member": "cell 5, site 150, Ga 37 (5 O)", "r²SCAN": 0.19, "LAK": 0.21, "HSE06": 0.2}, {"member": "cell 6, site 110, Ga 43 (4 O)", "r²SCAN": 0.86, "LAK": 0.92, "HSE06": 0.89}, {"member": "cell 6, site 127, Ga 25 (4 O)", "r²SCAN": -0.05, "LAK": -0.05, "HSE06": -0.06}, {"member": "cell 6, site 141, Ga 37 (4 O)", "r²SCAN": 0.29, "LAK": 0.32, "HSE06": 0.31}, {"member": "cell 7, site 80, Ga 48 (4 O)", "note": "Its form lies over another that a wider search found at its site.", "r²SCAN": -0.03, "LAK": -0.05, "HSE06": -0.05}, {"member": "cell 7, site 85, Ga 61 (4 O)", "r²SCAN": 0.37, "LAK": 0.35, "HSE06": 0.37}, {"member": "cell 8, site 111, Ga 24 (4 O)", "r²SCAN": 0.17, "HSE06": 0.17}, {"member": "cell 8, site 93, Ga 21 (4 O)", "r²SCAN": 0.03, "LAK": 0.0, "HSE06": 0.02}, {"member": "cell 8, site 99, Ga 38 (6 O)", "r²SCAN": -0.08, "LAK": -0.03, "HSE06": -0.08}]}, {"quantity": "the In 3d shift of a metal with a share of the trapped electrons at charge −1 (with two electrons trapped on metals), with the hole, in eV", "methods_and_checks": ["Plane-wave PAW DFT in VASP 6.6.1, with the potentials In_d, Ga_d_GW, Zn, O and H, at 450 eV, in a periodic amorphous cell of about 72 metal atoms, made self-consistent at the one k-point (¼, ¼, ¼). Each run begins with a rough one in PBEsol, which in a charged cell gives a BRMIX warning, as it starts from neutral atoms. Every run is a single point at a structure that r²SCAN relaxed in our DFT code, in a cell that a learned potential had quenched. A defect's structure is a minimum from a search about one site. It needn't be the lowest there, nor its charge the stable one. The cell has one defect for about 100 O, and a uniform background cancels any charge. Its O are matched to the perfect film's by the least movement, which also names any vacant site, and a distance from the defect is from the nearest of that site and its H. r²SCAN and LAK are meta-GGAs, and HSE06 is a screened hybrid. A shift is a core electron's binding energy, as XPS sees it, less its element's mean in the perfect cell. An initial-state shift has no hole, and is that of the depth of r²SCAN's 1s level, for the metals too. A shift with the hole comes from the cost in total energy of taking an electron from one atom's O 1s, In 3d, Ga 2p or Zn 2p shell and out of the cell, while the valence electrons relax, without spin, and the atoms and the other core electrons are held. That cost less the 1s level's depth is set against its mean over eight O, or two atoms of that metal, drawn at random from the perfect cell, and the difference is added to the initial-state shift. A defect's cell is aligned with the perfect one on the levels of the half of the atoms that lie furthest from the defect. The atoms described are any hydroxyl's O, the nearest metal to any H on metal and, where electrons are trapped, the nearby metal or pair of metals whose spheres gain most s electrons in r²SCAN. Beside an H, those must also match the metals that hold the electrons in our DFT code. If that leaves no O or no metal, the most changed one is added, which is that within 4 Å whose 1s level the defect moves most, up or down. In, Ga and Zn count as bonded to O within 2.65, 2.35 and 2.5 Å, and to H within 2.45, 2.2 and 2.25, and H to O within 1.3. An initial-state shift can have the wrong sign beside a defect: in our first 450 or so defects, r²SCAN's hole added 0.4 to 1.0 eV at a hydroxyl, and took 0.3 to 1.0 eV from a metal with trapped electrons, 0.2 ± 0.1 from a hydride's metal and 0.1 ± 0.2 from an O beside a vacancy. Beside a charged defect that was alone, with no free carriers, the shifts would be roughly 0.2 eV higher for each positive charge and lower for each negative one, which can be 100% of them, and that isn't added. The few drawn atoms leave the zero of the shifts with a hole unsure by about 0.04 eV, or 8% of a shift of 0.5 eV. In five defects' cells, a cutoff of 600 eV or four k-points moved r²SCAN's shifts by at most 0.01 eV, or 2% of their mean size. Between gases, such shifts were within about 5% of those of PySCF with all electrons, though each metal had only two or three gases. No larger cell was tried, and no second code has repeated a film. Against hydroxyls' measured O 1s shifts in eight crystalline hydroxides and oxyhydroxides, r²SCAN's were 14% (0.16 eV) off on average, mostly too small, which passes our bar of 25%. LAK's and HSE06's were 12% off. In amorphous InGaZnO₄, ZnGa₂O₄ and ZnAl₂O₄, seven separations of O 1s from a metal's line, less the same in that metal's own oxide, were 92% (0.23 eV) off in r²SCAN, which misses that bar, though the sources themselves scatter by 0.1 to 0.3 eV. The shifts of metal–metal bonds in GaSe and InSe had the right sign and were 33% too small, but are too few for a test. No shift at a vacancy or a hydride was checked."], "members": [{"member": "cell 1, site 114, In 2 (4 O)", "note": "Its form is of a sort that in HSE06 is almost never as stable as charge +1, except in Ga-rich films with no In.", "r²SCAN": -0.57, "LAK": -0.56, "HSE06": -0.6}, {"member": "cell 1, site 114, In 4 (4 O)", "note": "Its form is of a sort that in HSE06 is almost never as stable as charge +1, except in Ga-rich films with no In.", "r²SCAN": -0.63, "LAK": -0.67, "HSE06": -0.66}, {"member": "cell 1, site 151, In 3 (4 O)", "note": "Its form leaves a lasting rearrangement of the film. Its form is of a sort that in HSE06 is almost never as stable as charge +1, except in Ga-rich films with no In.", "r²SCAN": -0.2, "LAK": -0.17, "HSE06": -0.23}, {"member": "cell 1, site 81, In 7 (3 O)", "note": "Its form is of a sort that in HSE06 is almost never as stable as charge +1, except in Ga-rich films with no In.", "r²SCAN": -0.25}, {"member": "cell 2, site 125, In 0 (4 O)", "note": "Its form leaves a lasting rearrangement of the film. Its form is of a sort that in HSE06 is almost never as stable as charge +1, except in Ga-rich films with no In.", "r²SCAN": -0.42, "LAK": -0.42, "HSE06": -0.47}, {"member": "cell 2, site 125, In 1 (5 O)", "note": "Its form leaves a lasting rearrangement of the film. Its form is of a sort that in HSE06 is almost never as stable as charge +1, except in Ga-rich films with no In.", "r²SCAN": -0.2, "LAK": -0.19, "HSE06": -0.26}, {"member": "cell 2, site 84, In 1 (4 O)", "note": "Its form is of a sort that in HSE06 is almost never as stable as charge +1, except in Ga-rich films with no In.", "r²SCAN": -0.44, "LAK": -0.41, "HSE06": -0.51}, {"member": "cell 2, site 98, In 8 (4 O)", "note": "Its form leaves a lasting rearrangement of the film. Its form is of a sort that in HSE06 is almost never as stable as charge +1, except in Ga-rich films with no In.", "r²SCAN": -0.54, "LAK": -0.5, "HSE06": -0.62}, {"member": "cell 3, site 167, In 2 (4 O)", "note": "Its form leaves a lasting rearrangement of the film. Its form is of a sort that in HSE06 is almost never as stable as charge +1, except in Ga-rich films with no In.", "r²SCAN": -0.37, "LAK": -0.38, "HSE06": -0.42}, {"member": "cell 4, site 73, In 3 (4 O)", "note": "Its form leaves a lasting rearrangement of the film. Its form is of a sort that in HSE06 is almost never as stable as charge +1, except in Ga-rich films with no In.", "r²SCAN": -0.38, "LAK": -0.37, "HSE06": -0.4}, {"member": "cell 5, site 128, In 0 (4 O)", "note": "Its form leaves a lasting rearrangement of the film. Its form lies over another that a wider search found at its site. Its form is of a sort that in HSE06 is almost never as stable as charge +1, except in Ga-rich films with no In.", "r²SCAN": -0.07, "LAK": -0.08, "HSE06": -0.1}, {"member": "cell 5, site 147, In 0 (4 O)", "note": "Its form lies over another that a wider search found at its site. Its form is of a sort that in HSE06 is almost never as stable as charge +1, except in Ga-rich films with no In.", "r²SCAN": -0.36, "LAK": -0.34, "HSE06": -0.43}, {"member": "cell 5, site 150, In 3 (4 O)", "note": "Its form leaves a lasting rearrangement of the film. Its form is of a sort that in HSE06 is almost never as stable as charge +1, except in Ga-rich films with no In.", "r²SCAN": -0.26, "LAK": -0.25, "HSE06": -0.31}, {"member": "cell 6, site 101, In 4 (3 O)", "note": "Its form leaves a lasting rearrangement of the film. Its form is of a sort that in HSE06 is almost never as stable as charge +1, except in Ga-rich films with no In.", "r²SCAN": -0.56, "LAK": -0.58, "HSE06": -0.58}, {"member": "cell 6, site 101, In 5 (5 O)", "note": "Its form leaves a lasting rearrangement of the film. Its form is of a sort that in HSE06 is almost never as stable as charge +1, except in Ga-rich films with no In.", "r²SCAN": -0.33, "LAK": -0.35, "HSE06": -0.37}, {"member": "cell 6, site 141, In 4 (4 O)", "note": "Its form leaves a lasting rearrangement of the film. Its form is of a sort that in HSE06 is almost never as stable as charge +1, except in Ga-rich films with no In.", "r²SCAN": -0.43, "LAK": -0.48, "HSE06": -0.46}, {"member": "cell 7, site 123, In 6 (4 O)", "note": "Its form is of a sort that in HSE06 is almost never as stable as charge +1, except in Ga-rich films with no In.", "r²SCAN": -0.61, "LAK": -0.68, "HSE06": -0.67}, {"member": "cell 7, site 80, In 3 (4 O)", "note": "Its form is of a sort that in HSE06 is almost never as stable as charge +1, except in Ga-rich films with no In.", "r²SCAN": -0.75, "LAK": -0.8, "HSE06": -0.83}, {"member": "cell 7, site 85, In 2 (5 O)", "note": "Its form is of a sort that in HSE06 is almost never as stable as charge +1, except in Ga-rich films with no In.", "r²SCAN": -0.3, "LAK": -0.32, "HSE06": -0.36}, {"member": "cell 7, site 94, In 10 (3 O)", "note": "Its form lies over another that a wider search found at its site. Its form is of a sort that in HSE06 is almost never as stable as charge +1, except in Ga-rich films with no In.", "r²SCAN": -0.59, "LAK": -0.6, "HSE06": -0.64}, {"member": "cell 8, site 131, In 10 (5 O)", "note": "Its form leaves a lasting rearrangement of the film. Its form is of a sort that in HSE06 is almost never as stable as charge +1, except in Ga-rich films with no In.", "r²SCAN": -0.48, "LAK": -0.51, "HSE06": -0.54}, {"member": "cell 8, site 93, In 2 (4 O)", "note": "Its form is of a sort that in HSE06 is almost never as stable as charge +1, except in Ga-rich films with no In.", "r²SCAN": -0.54, "LAK": -0.51, "HSE06": -0.61}, {"member": "cell 8, site 99, In 8 (4 O)", "note": "Its form is shallow in r²SCAN, and may ionise in a larger cell. Its form lies over another that a wider search found at its site. Its form is of a sort that in HSE06 is almost never as stable as charge +1, except in Ga-rich films with no In.", "r²SCAN": -0.9, "LAK": -0.89, "HSE06": -0.99}]}, {"quantity": "the O 1s shift of a hydroxyl's O at charge +1, with the hole, in eV", "methods_and_checks": ["Plane-wave PAW DFT in VASP 6.6.1, with the potentials In_d, Ga_d_GW, Zn, O and H, at 450 eV, in a periodic amorphous cell of about 72 metal atoms, made self-consistent at the one k-point (¼, ¼, ¼). Each run begins with a rough one in PBEsol, which in a charged cell gives a BRMIX warning, as it starts from neutral atoms. Every run is a single point at a structure that r²SCAN relaxed in our DFT code, in a cell that a learned potential had quenched. A defect's structure is a minimum from a search about one site. It needn't be the lowest there, nor its charge the stable one. The cell has one defect for about 100 O, and a uniform background cancels any charge. Its O are matched to the perfect film's by the least movement, which also names any vacant site, and a distance from the defect is from the nearest of that site and its H. r²SCAN and LAK are meta-GGAs, and HSE06 is a screened hybrid. A shift is a core electron's binding energy, as XPS sees it, less its element's mean in the perfect cell. An initial-state shift has no hole, and is that of the depth of r²SCAN's 1s level, for the metals too. A shift with the hole comes from the cost in total energy of taking an electron from one atom's O 1s, In 3d, Ga 2p or Zn 2p shell and out of the cell, while the valence electrons relax, without spin, and the atoms and the other core electrons are held. That cost less the 1s level's depth is set against its mean over eight O, or two atoms of that metal, drawn at random from the perfect cell, and the difference is added to the initial-state shift. A defect's cell is aligned with the perfect one on the levels of the half of the atoms that lie furthest from the defect. The atoms described are any hydroxyl's O, the nearest metal to any H on metal and, where electrons are trapped, the nearby metal or pair of metals whose spheres gain most s electrons in r²SCAN. Beside an H, those must also match the metals that hold the electrons in our DFT code. If that leaves no O or no metal, the most changed one is added, which is that within 4 Å whose 1s level the defect moves most, up or down. In, Ga and Zn count as bonded to O within 2.65, 2.35 and 2.5 Å, and to H within 2.45, 2.2 and 2.25, and H to O within 1.3. An initial-state shift can have the wrong sign beside a defect: in our first 450 or so defects, r²SCAN's hole added 0.4 to 1.0 eV at a hydroxyl, and took 0.3 to 1.0 eV from a metal with trapped electrons, 0.2 ± 0.1 from a hydride's metal and 0.1 ± 0.2 from an O beside a vacancy. Beside a charged defect that was alone, with no free carriers, the shifts would be roughly 0.2 eV higher for each positive charge and lower for each negative one, which can be 100% of them, and that isn't added. The few drawn atoms leave the zero of the shifts with a hole unsure by about 0.04 eV, or 8% of a shift of 0.5 eV. In five defects' cells, a cutoff of 600 eV or four k-points moved r²SCAN's shifts by at most 0.01 eV, or 2% of their mean size. Between gases, such shifts were within about 5% of those of PySCF with all electrons, though each metal had only two or three gases. No larger cell was tried, and no second code has repeated a film. Against hydroxyls' measured O 1s shifts in eight crystalline hydroxides and oxyhydroxides, r²SCAN's were 14% (0.16 eV) off on average, mostly too small, which passes our bar of 25%. LAK's and HSE06's were 12% off. In amorphous InGaZnO₄, ZnGa₂O₄ and ZnAl₂O₄, seven separations of O 1s from a metal's line, less the same in that metal's own oxide, were 92% (0.23 eV) off in r²SCAN, which misses that bar, though the sources themselves scatter by 0.1 to 0.3 eV. The shifts of metal–metal bonds in GaSe and InSe had the right sign and were 33% too small, but are too few for a test. No shift at a vacancy or a hydride was checked."], "members": [{"member": "cell 1, site 114, O 121 (Ga2)", "r²SCAN": 1.7, "LAK": 1.82, "HSE06": 1.73}, {"member": "cell 1, site 116, O 160 (InGa)", "r²SCAN": 1.34, "LAK": 1.46, "HSE06": 1.35}, {"member": "cell 1, site 151, O 166 (InGa)", "r²SCAN": 1.38, "LAK": 1.49, "HSE06": 1.4}, {"member": "cell 1, site 81, O 154 (In2Ga)", "r²SCAN": 1.14, "LAK": 1.25, "HSE06": 1.15}, {"member": "cell 2, site 125, O 112 (InGa)", "r²SCAN": 1.59, "LAK": 1.73, "HSE06": 1.62}, {"member": "cell 2, site 177, O 136 (Ga2)", "note": "Its form leaves a lasting rearrangement of the film.", "r²SCAN": 1.36, "LAK": 1.47, "HSE06": 1.37}, {"r²SCAN": 1.59, "LAK": 1.7, "HSE06": 1.61}, {"member": "cell 2, site 98, O 77 (Ga2)", "note": "Its form lies over another that a wider search found at its site.", "r²SCAN": 1.05, "LAK": 1.19, "HSE06": 1.06}, {"member": "cell 2, site 98, from a later search, O 179 (Ga2)", "note": "Its form leaves a lasting rearrangement of the film.", "r²SCAN": 1.04, "LAK": 1.12, "HSE06": 1.06}, {"r²SCAN": 1.4, "LAK": 1.53, "HSE06": 1.42}, {"member": "cell 3, site 161, O 83 (InGa)", "r²SCAN": 0.69, "LAK": 0.81, "HSE06": 0.69}, {"member": "cell 3, site 167, O 170 (Ga2)", "note": "Its form leaves a lasting rearrangement of the film.", "r²SCAN": 1.05, "LAK": 1.18, "HSE06": 1.05}, {"member": "cell 3, site 95, O 100 (Ga2)", "note": "Its form leaves a lasting rearrangement of the film.", "r²SCAN": 1.98, "LAK": 2.1, "HSE06": 2.01}, {"member": "cell 4, site 106, O 133 (Ga2)", "r²SCAN": 1.52, "LAK": 1.64, "HSE06": 1.52}, {"member": "cell 4, site 110, O 110 (Ga2)", "note": "Its form leaves a lasting rearrangement of the film.", "r²SCAN": 1.45, "LAK": 1.61, "HSE06": 1.45}, {"member": "cell 4, site 140, O 139 (InGa)", "note": "Its form leaves a lasting rearrangement of the film.", "r²SCAN": 0.51, "LAK": 0.61, "HSE06": 0.5}, {"member": "cell 4, site 73, O 149 (InGa2)", "r²SCAN": 1.3, "LAK": 1.4, "HSE06": 1.31}, {"member": "cell 5, site 119, O 131 (In2Ga)", "r²SCAN": 1.01, "LAK": 1.12, "HSE06": 1.01}, {"member": "cell 5, site 128, O 152 (Ga2)", "note": "Its form leaves a lasting rearrangement of the film.", "LAK": 1.32}, {"member": "cell 5, site 147, O 144 (Ga2)", "r²SCAN": 1.45, "LAK": 1.56, "HSE06": 1.49}, {"member": "cell 5, site 150, O 102 (Ga2)", "r²SCAN": 1.57, "LAK": 1.7, "HSE06": 1.6}, {"member": "cell 6, site 110, O 110 (InGa2)", "r²SCAN": 1.87, "LAK": 2.01, "HSE06": 1.9}, {"member": "cell 6, site 127, O 144 (InGa)", "r²SCAN": 0.2, "HSE06": 0.16}, {"member": "cell 6, site 141, O 122 (Ga2)", "r²SCAN": 1.36, "LAK": 1.45, "HSE06": 1.38}, {"member": "cell 7, site 123, O 103 (In2Ga)", "r²SCAN": 1.45, "LAK": 1.64, "HSE06": 1.46}, {"member": "cell 7, site 80, O 72 (InGa)", "note": "Its form lies over another that a wider search found at its site.", "r²SCAN": 0.7, "LAK": 0.83, "HSE06": 0.7}, {"member": "cell 7, site 85, O 167 (In2Ga)", "r²SCAN": 1.88, "LAK": 2.04, "HSE06": 1.91}, {"member": "cell 7, site 94, O 164 (In2Ga)", "r²SCAN": 1.25, "LAK": 1.39, "HSE06": 1.27}, {"member": "cell 8, site 111, O 111 (Ga2)", "r²SCAN": 1.84, "LAK": 1.96, "HSE06": 1.86}, {"member": "cell 8, site 131, O 98 (InGa2)", "note": "Its form leaves a lasting rearrangement of the film.", "r²SCAN": 1.31, "LAK": 1.43, "HSE06": 1.34}, {"member": "cell 8, site 93, O 144 (InGa)", "r²SCAN": 1.25, "LAK": 1.37, "HSE06": 1.26}, {"member": "cell 8, site 99, O 121 (InGa2)", "r²SCAN": 1.16, "LAK": 1.28, "HSE06": 1.16}]}, {"quantity": "the O 1s shift of the most changed O within 4 Å at charge −1, with the hole, in eV", "methods_and_checks": ["Plane-wave PAW DFT in VASP 6.6.1, with the potentials In_d, Ga_d_GW, Zn, O and H, at 450 eV, in a periodic amorphous cell of about 72 metal atoms, made self-consistent at the one k-point (¼, ¼, ¼). Each run begins with a rough one in PBEsol, which in a charged cell gives a BRMIX warning, as it starts from neutral atoms. Every run is a single point at a structure that r²SCAN relaxed in our DFT code, in a cell that a learned potential had quenched. A defect's structure is a minimum from a search about one site. It needn't be the lowest there, nor its charge the stable one. The cell has one defect for about 100 O, and a uniform background cancels any charge. Its O are matched to the perfect film's by the least movement, which also names any vacant site, and a distance from the defect is from the nearest of that site and its H. r²SCAN and LAK are meta-GGAs, and HSE06 is a screened hybrid. A shift is a core electron's binding energy, as XPS sees it, less its element's mean in the perfect cell. An initial-state shift has no hole, and is that of the depth of r²SCAN's 1s level, for the metals too. A shift with the hole comes from the cost in total energy of taking an electron from one atom's O 1s, In 3d, Ga 2p or Zn 2p shell and out of the cell, while the valence electrons relax, without spin, and the atoms and the other core electrons are held. That cost less the 1s level's depth is set against its mean over eight O, or two atoms of that metal, drawn at random from the perfect cell, and the difference is added to the initial-state shift. A defect's cell is aligned with the perfect one on the levels of the half of the atoms that lie furthest from the defect. The atoms described are any hydroxyl's O, the nearest metal to any H on metal and, where electrons are trapped, the nearby metal or pair of metals whose spheres gain most s electrons in r²SCAN. Beside an H, those must also match the metals that hold the electrons in our DFT code. If that leaves no O or no metal, the most changed one is added, which is that within 4 Å whose 1s level the defect moves most, up or down. In, Ga and Zn count as bonded to O within 2.65, 2.35 and 2.5 Å, and to H within 2.45, 2.2 and 2.25, and H to O within 1.3. An initial-state shift can have the wrong sign beside a defect: in our first 450 or so defects, r²SCAN's hole added 0.4 to 1.0 eV at a hydroxyl, and took 0.3 to 1.0 eV from a metal with trapped electrons, 0.2 ± 0.1 from a hydride's metal and 0.1 ± 0.2 from an O beside a vacancy. Beside a charged defect that was alone, with no free carriers, the shifts would be roughly 0.2 eV higher for each positive charge and lower for each negative one, which can be 100% of them, and that isn't added. The few drawn atoms leave the zero of the shifts with a hole unsure by about 0.04 eV, or 8% of a shift of 0.5 eV. In five defects' cells, a cutoff of 600 eV or four k-points moved r²SCAN's shifts by at most 0.01 eV, or 2% of their mean size. Between gases, such shifts were within about 5% of those of PySCF with all electrons, though each metal had only two or three gases. No larger cell was tried, and no second code has repeated a film. Against hydroxyls' measured O 1s shifts in eight crystalline hydroxides and oxyhydroxides, r²SCAN's were 14% (0.16 eV) off on average, mostly too small, which passes our bar of 25%. LAK's and HSE06's were 12% off. In amorphous InGaZnO₄, ZnGa₂O₄ and ZnAl₂O₄, seven separations of O 1s from a metal's line, less the same in that metal's own oxide, were 92% (0.23 eV) off in r²SCAN, which misses that bar, though the sources themselves scatter by 0.1 to 0.3 eV. The shifts of metal–metal bonds in GaSe and InSe had the right sign and were 33% too small, but are too few for a test. No shift at a vacancy or a hydride was checked."], "members": [{"member": "cell 1, site 114, O 131 (InGa2)", "note": "Its form is of a sort that usually isn't the lowest at this charge.", "r²SCAN": -0.11, "LAK": -0.08, "HSE06": -0.11}, {"member": "cell 1, site 116, O 85 (Ga3)", "note": "Its form is of a sort that usually isn't the lowest at this charge."}, {"member": "cell 1, site 151, O 98 (Ga3)", "note": "Its form is of a sort that usually isn't the lowest at this charge.", "r²SCAN": -0.16, "LAK": -0.15, "HSE06": -0.17}, {"member": "cell 1, site 81, O 81 (InGa3)", "note": "Its form is of a sort that usually isn't the lowest at this charge.", "r²SCAN": -0.4, "LAK": -0.4, "HSE06": -0.41}, {"member": "cell 2, site 125, O 96 (Ga3)", "note": "Its form leaves a lasting rearrangement of the film. Its form is of a sort that usually isn't the lowest at this charge.", "r²SCAN": -0.78, "LAK": -0.8, "HSE06": -0.8}, {"member": "cell 2, site 177, O 136 (Ga3)", "note": "Its form is of a sort that usually isn't the lowest at this charge.", "r²SCAN": -0.52, "LAK": -0.53, "HSE06": -0.53}, {"note": "Its form lies over another that a wider search found at its site. Its form is of a sort that usually isn't the lowest at this charge."}, {"member": "cell 2, site 98, O 79 (InGa2)", "note": "Its form leaves a lasting rearrangement of the film. Its form is of a sort that usually isn't the lowest at this charge.", "r²SCAN": -0.66, "LAK": -0.68, "HSE06": -0.66}, {"member": "cell 3, site 151, O 116 (Ga3)", "note": "Its form is of a sort that usually isn't the lowest at this charge.", "r²SCAN": 0.24, "LAK": 0.25, "HSE06": 0.26}, {"member": "cell 3, site 161, O 129 (Ga3)", "note": "Its form leaves a lasting rearrangement of the film. Its form is of a sort that usually isn't the lowest at this charge.", "r²SCAN": -0.22, "LAK": -0.23, "HSE06": -0.22}, {"member": "cell 3, site 167, O 124 (Ga3)", "note": "Its form is of a sort that usually isn't the lowest at this charge.", "r²SCAN": 0.07, "LAK": 0.05, "HSE06": 0.07}, {"member": "cell 3, site 95, O 116 (Ga3)", "note": "Its form is of a sort that usually isn't the lowest at this charge.", "r²SCAN": 0.08, "LAK": 0.08, "HSE06": 0.09}, {"member": "cell 4, site 106, O 82 (Ga3)", "note": "Its form is of a sort that usually isn't the lowest at this charge.", "r²SCAN": 0.15, "LAK": 0.15}, {"member": "cell 4, site 110, O 110 (Ga3)", "note": "Its form leaves a lasting rearrangement of the film. Its form is of a sort that usually isn't the lowest at this charge.", "r²SCAN": -0.66, "LAK": -0.66, "HSE06": -0.68}, {"member": "cell 4, site 140, O 177 (InGa3)", "note": "Its form is of a sort that usually isn't the lowest at this charge.", "r²SCAN": 0.54, "LAK": 0.55, "HSE06": 0.54}, {"member": "cell 4, site 73, O 108 (Ga3)", "note": "Its form is of a sort that usually isn't the lowest at this charge.", "r²SCAN": 0.19, "LAK": 0.19, "HSE06": 0.18}, {"member": "cell 5, site 119, O 75 (Ga3)", "note": "Its form is of a sort that usually isn't the lowest at this charge.", "r²SCAN": 0.08, "LAK": 0.09, "HSE06": 0.08}, {"member": "cell 5, site 128, O 175 (In2Ga)", "note": "Its form leaves a lasting rearrangement of the film. Its form is of a sort that usually isn't the lowest at this charge.", "r²SCAN": -0.59, "LAK": -0.62, "HSE06": -0.58}, {"member": "cell 5, site 147, O 93 (InGa3)", "note": "Its form is of a sort that usually isn't the lowest at this charge.", "r²SCAN": -0.88, "LAK": -0.92, "HSE06": -0.9}, {"member": "cell 5, site 150, O 176 (InGa2)", "note": "Its form is of a sort that usually isn't the lowest at this charge.", "r²SCAN": -0.46, "LAK": -0.49, "HSE06": -0.45}, {"member": "cell 6, site 101, O 108 (Ga3)", "note": "Its form is of a sort that usually isn't the lowest at this charge.", "r²SCAN": -0.49, "LAK": -0.49, "HSE06": -0.53}, {"member": "cell 6, site 110, O 161 (InGa2)", "note": "Its form is of a sort that usually isn't the lowest at this charge.", "r²SCAN": -0.25, "LAK": -0.21, "HSE06": -0.26}, {"member": "cell 6, site 127, O 166 (Ga2)", "note": "Its form leaves a lasting rearrangement of the film. Its form is of a sort that usually isn't the lowest at this charge.", "r²SCAN": -1.09, "LAK": -1.1, "HSE06": -1.13}, {"member": "cell 6, site 141, O 122 (InGa2)", "note": "Its form is of a sort that usually isn't the lowest at this charge.", "r²SCAN": -0.21, "LAK": -0.2, "HSE06": -0.22}, {"member": "cell 7, site 123, O 108 (InGa2)", "note": "Its form is of a sort that usually isn't the lowest at this charge.", "r²SCAN": -0.4, "LAK": -0.4, "HSE06": -0.4}, {"member": "cell 7, site 80, O 109 (In2Ga)", "note": "Its form is of a sort that usually isn't the lowest at this charge.", "r²SCAN": -0.26}, {"member": "cell 7, site 85, O 85 (InGa2)", "note": "Its form is of a sort that usually isn't the lowest at this charge.", "r²SCAN": -0.15, "LAK": -0.15, "HSE06": -0.14}, {"member": "cell 7, site 94, O 178 (InGa3)", "note": "Its form is of a sort that usually isn't the lowest at this charge.", "r²SCAN": 0.23, "LAK": 0.22, "HSE06": 0.24}, {"member": "cell 8, site 111, O 102 (Ga3)", "note": "Its form is of a sort that usually isn't the lowest at this charge.", "r²SCAN": -0.01, "LAK": -0.01, "HSE06": -0.01}, {"member": "cell 8, site 131, O 110 (In2Ga)", "note": "Its form leaves a lasting rearrangement of the film. Its form is of a sort that usually isn't the lowest at this charge.", "r²SCAN": -0.65, "LAK": -0.71, "HSE06": -0.64}, {"member": "cell 8, site 93, O 146 (Ga2)", "note": "Its form is of a sort that usually isn't the lowest at this charge.", "r²SCAN": -0.53, "LAK": -0.5, "HSE06": -0.55}, {"member": "cell 8, site 99, O 137 (InGa3)", "note": "Its form is of a sort that usually isn't the lowest at this charge.", "r²SCAN": -0.58, "LAK": -0.63, "HSE06": -0.58}]}, {"quantity": "the O 1s shift of a hydroxyl's O at charge −1 (with two electrons trapped on metals), with the hole, in eV", "methods_and_checks": ["Plane-wave PAW DFT in VASP 6.6.1, with the potentials In_d, Ga_d_GW, Zn, O and H, at 450 eV, in a periodic amorphous cell of about 72 metal atoms, made self-consistent at the one k-point (¼, ¼, ¼). Each run begins with a rough one in PBEsol, which in a charged cell gives a BRMIX warning, as it starts from neutral atoms. Every run is a single point at a structure that r²SCAN relaxed in our DFT code, in a cell that a learned potential had quenched. A defect's structure is a minimum from a search about one site. It needn't be the lowest there, nor its charge the stable one. The cell has one defect for about 100 O, and a uniform background cancels any charge. Its O are matched to the perfect film's by the least movement, which also names any vacant site, and a distance from the defect is from the nearest of that site and its H. r²SCAN and LAK are meta-GGAs, and HSE06 is a screened hybrid. A shift is a core electron's binding energy, as XPS sees it, less its element's mean in the perfect cell. An initial-state shift has no hole, and is that of the depth of r²SCAN's 1s level, for the metals too. A shift with the hole comes from the cost in total energy of taking an electron from one atom's O 1s, In 3d, Ga 2p or Zn 2p shell and out of the cell, while the valence electrons relax, without spin, and the atoms and the other core electrons are held. That cost less the 1s level's depth is set against its mean over eight O, or two atoms of that metal, drawn at random from the perfect cell, and the difference is added to the initial-state shift. A defect's cell is aligned with the perfect one on the levels of the half of the atoms that lie furthest from the defect. The atoms described are any hydroxyl's O, the nearest metal to any H on metal and, where electrons are trapped, the nearby metal or pair of metals whose spheres gain most s electrons in r²SCAN. Beside an H, those must also match the metals that hold the electrons in our DFT code. If that leaves no O or no metal, the most changed one is added, which is that within 4 Å whose 1s level the defect moves most, up or down. In, Ga and Zn count as bonded to O within 2.65, 2.35 and 2.5 Å, and to H within 2.45, 2.2 and 2.25, and H to O within 1.3. An initial-state shift can have the wrong sign beside a defect: in our first 450 or so defects, r²SCAN's hole added 0.4 to 1.0 eV at a hydroxyl, and took 0.3 to 1.0 eV from a metal with trapped electrons, 0.2 ± 0.1 from a hydride's metal and 0.1 ± 0.2 from an O beside a vacancy. Beside a charged defect that was alone, with no free carriers, the shifts would be roughly 0.2 eV higher for each positive charge and lower for each negative one, which can be 100% of them, and that isn't added. The few drawn atoms leave the zero of the shifts with a hole unsure by about 0.04 eV, or 8% of a shift of 0.5 eV. In five defects' cells, a cutoff of 600 eV or four k-points moved r²SCAN's shifts by at most 0.01 eV, or 2% of their mean size. Between gases, such shifts were within about 5% of those of PySCF with all electrons, though each metal had only two or three gases. No larger cell was tried, and no second code has repeated a film. Against hydroxyls' measured O 1s shifts in eight crystalline hydroxides and oxyhydroxides, r²SCAN's were 14% (0.16 eV) off on average, mostly too small, which passes our bar of 25%. LAK's and HSE06's were 12% off. In amorphous InGaZnO₄, ZnGa₂O₄ and ZnAl₂O₄, seven separations of O 1s from a metal's line, less the same in that metal's own oxide, were 92% (0.23 eV) off in r²SCAN, which misses that bar, though the sources themselves scatter by 0.1 to 0.3 eV. The shifts of metal–metal bonds in GaSe and InSe had the right sign and were 33% too small, but are too few for a test. No shift at a vacancy or a hydride was checked."], "members": [{"member": "cell 1, site 114, O 86 (In2Ga)", "note": "Its form is of a sort that in HSE06 is almost never as stable as charge +1, except in Ga-rich films with no In.", "r²SCAN": 0.24, "LAK": 0.34, "HSE06": 0.24}, {"member": "cell 1, site 116, O 83 (In2Ga)", "note": "Its form is of a sort that in HSE06 is almost never as stable as charge +1, except in Ga-rich films with no In.", "r²SCAN": 0.22, "LAK": 0.3, "HSE06": 0.2}, {"member": "cell 1, site 151, O 169 (Ga2)", "note": "Its form leaves a lasting rearrangement of the film. Its form is of a sort that in HSE06 is almost never as stable as charge +1, except in Ga-rich films with no In.", "LAK": 0.38, "HSE06": 0.26}, {"member": "cell 1, site 81, O 134 (Ga2)", "note": "Its form is of a sort that in HSE06 is almost never as stable as charge +1, except in Ga-rich films with no In.", "r²SCAN": 0.56, "LAK": 0.67, "HSE06": 0.55}, {"member": "cell 2, site 125, O 153 (InGa)", "note": "Its form leaves a lasting rearrangement of the film. Its form is of a sort that in HSE06 is almost never as stable as charge +1, except in Ga-rich films with no In.", "r²SCAN": 0.8, "LAK": 0.92, "HSE06": 0.79}, {"member": "cell 2, site 177, O 89 (InGa)", "note": "Its form is of a sort that in HSE06 is almost never as stable as charge +1, except in Ga-rich films with no In.", "r²SCAN": 0.22, "HSE06": 0.19}, {"member": "cell 2, site 84, O 84 (InGa2)", "note": "Its form is of a sort that in HSE06 is almost never as stable as charge +1, except in Ga-rich films with no In.", "r²SCAN": 1.32, "LAK": 1.46, "HSE06": 1.32}, {"member": "cell 2, site 98, O 134 (Ga2)", "note": "Its form leaves a lasting rearrangement of the film. Its form is of a sort that in HSE06 is almost never as stable as charge +1, except in Ga-rich films with no In.", "r²SCAN": 0.63, "LAK": 0.73, "HSE06": 0.63}, {"member": "cell 3, site 151, O 127 (InGa)", "note": "Its form is of a sort that in HSE06 is almost never as stable as charge +1, except in Ga-rich films with no In.", "r²SCAN": 0.48, "LAK": 0.56, "HSE06": 0.49}, {"member": "cell 3, site 161, O 106 (Ga2)", "note": "Its form leaves a lasting rearrangement of the film. Its form is of a sort that in HSE06 is almost never as stable as charge +1, except in Ga-rich films with no In.", "r²SCAN": 0.58, "LAK": 0.66, "HSE06": 0.56}, {"note": "Its form leaves a lasting rearrangement of the film. Its form is of a sort that in HSE06 is almost never as stable as charge +1, except in Ga-rich films with no In.", "r²SCAN": 0.34, "LAK": 0.4, "HSE06": 0.31}, {"member": "cell 3, site 95, O 140 (Ga)", "note": "Its form leaves a lasting rearrangement of the film. Its form is of a sort that in HSE06 is almost never as stable as charge +1, except in Ga-rich films with no In.", "LAK": 0.4, "HSE06": 0.26}, {"member": "cell 4, site 106, O 173 (Ga2)", "note": "Its form is of a sort that in HSE06 is almost never as stable as charge +1, except in Ga-rich films with no In.", "r²SCAN": 1.26, "LAK": 1.37, "HSE06": 1.25}, {"member": "cell 4, site 110, O 126 (Ga3)", "note": "Its form leaves a lasting rearrangement of the film. Its form lies over another that a wider search found at its site. Its form is of a sort that in HSE06 is almost never as stable as charge +1, except in Ga-rich films with no In.", "r²SCAN": 1.48, "LAK": 1.61, "HSE06": 1.48}, {"member": "cell 4, site 110, from a search of the whole cell, O 126 (Ga3)", "note": "Its form leaves a lasting rearrangement of the film. Its form is of a sort that in HSE06 is almost never as stable as charge +1, except in Ga-rich films with no In. Its form relaxes to another structure in HSE06.", "r²SCAN": 1.52, "LAK": 1.66, "HSE06": 1.52}, {"member": "cell 4, site 140, O 130 (InGa)", "note": "Its form leaves a lasting rearrangement of the film. Its form is of a sort that in HSE06 is almost never as stable as charge +1, except in Ga-rich films with no In.", "r²SCAN": 0.67, "LAK": 0.8, "HSE06": 0.65}, {"member": "cell 4, site 73, O 144 (InGa)", "note": "Its form leaves a lasting rearrangement of the film. Its form is of a sort that in HSE06 is almost never as stable as charge +1, except in Ga-rich films with no In.", "r²SCAN": 0.94, "LAK": 1.08, "HSE06": 0.94}, {"member": "cell 5, site 119, O 139 (Ga2)", "note": "Its form is of a sort that in HSE06 is almost never as stable as charge +1, except in Ga-rich films with no In. Its form relaxes to another structure in HSE06.", "r²SCAN": 1.04, "LAK": 1.14, "HSE06": 1.03}, {"member": "cell 5, site 128, O 141 (InGa)", "note": "Its form leaves a lasting rearrangement of the film. Its form lies over another that a wider search found at its site. Its form is of a sort that in HSE06 is almost never as stable as charge +1, except in Ga-rich films with no In.", "r²SCAN": 0.66, "LAK": 0.76, "HSE06": 0.66}, {"member": "cell 5, site 147, O 98 (InGa)", "note": "Its form lies over another that a wider search found at its site. Its form is of a sort that in HSE06 is almost never as stable as charge +1, except in Ga-rich films with no In.", "r²SCAN": 0.79, "LAK": 0.91, "HSE06": 0.78}, {"member": "cell 5, site 150, O 176 (InGa2)", "note": "Its form leaves a lasting rearrangement of the film. Its form is of a sort that in HSE06 is almost never as stable as charge +1, except in Ga-rich films with no In.", "r²SCAN": 1.02, "LAK": 1.13, "HSE06": 1.0}, {"member": "cell 6, site 101, O 137 (Ga2)", "note": "Its form leaves a lasting rearrangement of the film. Its form is of a sort that in HSE06 is almost never as stable as charge +1, except in Ga-rich films with no In.", "r²SCAN": 1.94, "LAK": 2.08, "HSE06": 1.97}, {"member": "cell 6, site 110, O 76 (InGa)", "note": "Its form is shallow in r²SCAN, and may ionise in a larger cell. Its form is of a sort that in HSE06 is almost never as stable as charge +1, except in Ga-rich films with no In. Its form relaxes to another structure in HSE06.", "r²SCAN": 0.47, "LAK": 0.49, "HSE06": 0.39}, {"member": "cell 6, site 127, O 166 (Ga2)", "note": "Its form leaves a lasting rearrangement of the film. Its form is of a sort that in HSE06 is almost never as stable as charge +1, except in Ga-rich films with no In.", "r²SCAN": 0.35, "LAK": 0.44, "HSE06": 0.31}, {"member": "cell 6, site 141, O 157 (InGa)", "note": "Its form leaves a lasting rearrangement of the film. Its form is of a sort that in HSE06 is almost never as stable as charge +1, except in Ga-rich films with no In.", "r²SCAN": 0.16, "LAK": 0.23, "HSE06": 0.14}, {"member": "cell 7, site 123, O 139 (InGa)", "note": "Its form is of a sort that in HSE06 is almost never as stable as charge +1, except in Ga-rich films with no In.", "r²SCAN": 0.87, "LAK": 1.02, "HSE06": 0.89}, {"member": "cell 7, site 80, O 80 (Ga3)", "note": "Its form is of a sort that in HSE06 is almost never as stable as charge +1, except in Ga-rich films with no In.", "r²SCAN": 1.35, "LAK": 1.43, "HSE06": 1.33}, {"member": "cell 7, site 85, O 85 (Ga2)", "note": "Its form is of a sort that in HSE06 is almost never as stable as charge +1, except in Ga-rich films with no In.", "r²SCAN": 1.13, "LAK": 1.29, "HSE06": 1.13}, {"member": "cell 7, site 94, O 73 (Ga2)", "note": "Its form lies over another that a wider search found at its site. Its form is of a sort that in HSE06 is almost never as stable as charge +1, except in Ga-rich films with no In.", "r²SCAN": 1.67, "LAK": 1.79, "HSE06": 1.68}, {"member": "cell 8, site 111, O 132 (InGa)", "note": "Its form leaves a lasting rearrangement of the film. Its form is of a sort that in HSE06 is almost never as stable as charge +1, except in Ga-rich films with no In.", "r²SCAN": 0.53, "LAK": 0.63, "HSE06": 0.53}, {"member": "cell 8, site 131, O 98 (Ga2)", "note": "Its form leaves a lasting rearrangement of the film. Its form is of a sort that in HSE06 is almost never as stable as charge +1, except in Ga-rich films with no In.", "r²SCAN": 1.19, "LAK": 1.3}, {"member": "cell 8, site 93, O 144 (InGa)", "note": "Its form is of a sort that in HSE06 is almost never as stable as charge +1, except in Ga-rich films with no In.", "r²SCAN": 0.89, "LAK": 1.01, "HSE06": 0.86}, {"member": "cell 8, site 99, O 121 (InGa2)", "note": "Its form is shallow in r²SCAN, and may ionise in a larger cell. Its form lies over another that a wider search found at its site. Its form is of a sort that in HSE06 is almost never as stable as charge +1, except in Ga-rich films with no In.", "r²SCAN": 1.57, "LAK": 1.68, "HSE06": 1.59}]}, {"quantity": "the Ga 2p shift of a metal with a share of the trapped electrons at charge −1 (with two electrons trapped on metals), with the hole, in eV", "methods_and_checks": ["Plane-wave PAW DFT in VASP 6.6.1, with the potentials In_d, Ga_d_GW, Zn, O and H, at 450 eV, in a periodic amorphous cell of about 72 metal atoms, made self-consistent at the one k-point (¼, ¼, ¼). Each run begins with a rough one in PBEsol, which in a charged cell gives a BRMIX warning, as it starts from neutral atoms. Every run is a single point at a structure that r²SCAN relaxed in our DFT code, in a cell that a learned potential had quenched. A defect's structure is a minimum from a search about one site. It needn't be the lowest there, nor its charge the stable one. The cell has one defect for about 100 O, and a uniform background cancels any charge. Its O are matched to the perfect film's by the least movement, which also names any vacant site, and a distance from the defect is from the nearest of that site and its H. r²SCAN and LAK are meta-GGAs, and HSE06 is a screened hybrid. A shift is a core electron's binding energy, as XPS sees it, less its element's mean in the perfect cell. An initial-state shift has no hole, and is that of the depth of r²SCAN's 1s level, for the metals too. A shift with the hole comes from the cost in total energy of taking an electron from one atom's O 1s, In 3d, Ga 2p or Zn 2p shell and out of the cell, while the valence electrons relax, without spin, and the atoms and the other core electrons are held. That cost less the 1s level's depth is set against its mean over eight O, or two atoms of that metal, drawn at random from the perfect cell, and the difference is added to the initial-state shift. A defect's cell is aligned with the perfect one on the levels of the half of the atoms that lie furthest from the defect. The atoms described are any hydroxyl's O, the nearest metal to any H on metal and, where electrons are trapped, the nearby metal or pair of metals whose spheres gain most s electrons in r²SCAN. Beside an H, those must also match the metals that hold the electrons in our DFT code. If that leaves no O or no metal, the most changed one is added, which is that within 4 Å whose 1s level the defect moves most, up or down. In, Ga and Zn count as bonded to O within 2.65, 2.35 and 2.5 Å, and to H within 2.45, 2.2 and 2.25, and H to O within 1.3. An initial-state shift can have the wrong sign beside a defect: in our first 450 or so defects, r²SCAN's hole added 0.4 to 1.0 eV at a hydroxyl, and took 0.3 to 1.0 eV from a metal with trapped electrons, 0.2 ± 0.1 from a hydride's metal and 0.1 ± 0.2 from an O beside a vacancy. Beside a charged defect that was alone, with no free carriers, the shifts would be roughly 0.2 eV higher for each positive charge and lower for each negative one, which can be 100% of them, and that isn't added. The few drawn atoms leave the zero of the shifts with a hole unsure by about 0.04 eV, or 8% of a shift of 0.5 eV. In five defects' cells, a cutoff of 600 eV or four k-points moved r²SCAN's shifts by at most 0.01 eV, or 2% of their mean size. Between gases, such shifts were within about 5% of those of PySCF with all electrons, though each metal had only two or three gases. No larger cell was tried, and no second code has repeated a film. Against hydroxyls' measured O 1s shifts in eight crystalline hydroxides and oxyhydroxides, r²SCAN's were 14% (0.16 eV) off on average, mostly too small, which passes our bar of 25%. LAK's and HSE06's were 12% off. In amorphous InGaZnO₄, ZnGa₂O₄ and ZnAl₂O₄, seven separations of O 1s from a metal's line, less the same in that metal's own oxide, were 92% (0.23 eV) off in r²SCAN, which misses that bar, though the sources themselves scatter by 0.1 to 0.3 eV. The shifts of metal–metal bonds in GaSe and InSe had the right sign and were 33% too small, but are too few for a test. No shift at a vacancy or a hydride was checked."], "members": [{"member": "cell 1, site 116, Ga 53 (3 O)", "note": "Its form is of a sort that in HSE06 is almost never as stable as charge +1, except in Ga-rich films with no In.", "r²SCAN": -0.53, "LAK": -0.55, "HSE06": -0.57}, {"member": "cell 1, site 116, Ga 71 (4 O)", "note": "Its form is of a sort that in HSE06 is almost never as stable as charge +1, except in Ga-rich films with no In.", "r²SCAN": -0.3, "LAK": -0.31, "HSE06": -0.34}, {"member": "cell 1, site 151, Ga 57 (3 O)", "note": "Its form leaves a lasting rearrangement of the film. Its form is of a sort that in HSE06 is almost never as stable as charge +1, except in Ga-rich films with no In.", "r²SCAN": -0.54, "LAK": -0.63, "HSE06": -0.54}, {"member": "cell 1, site 81, Ga 35 (3 O)", "note": "Its form is of a sort that in HSE06 is almost never as stable as charge +1, except in Ga-rich films with no In.", "r²SCAN": -0.64, "LAK": -0.74, "HSE06": -0.68}, {"member": "cell 2, site 177, Ga 39 (3 O)", "note": "Its form is of a sort that in HSE06 is almost never as stable as charge +1, except in Ga-rich films with no In.", "r²SCAN": -0.67, "LAK": -0.72, "HSE06": -0.73}, {"member": "cell 3, site 151, Ga 29 (3 O)", "note": "Its form is of a sort that in HSE06 is almost never as stable as charge +1, except in Ga-rich films with no In.", "LAK": -0.3, "HSE06": -0.32}, {"member": "cell 3, site 151, Ga 68 (3 O)", "note": "Its form is of a sort that in HSE06 is almost never as stable as charge +1, except in Ga-rich films with no In.", "r²SCAN": -0.44, "LAK": -0.49, "HSE06": -0.48}, {"member": "cell 3, site 161, Ga 18 (3 O)", "note": "Its form leaves a lasting rearrangement of the film. Its form is of a sort that in HSE06 is almost never as stable as charge +1, except in Ga-rich films with no In.", "r²SCAN": -0.42, "LAK": -0.46, "HSE06": -0.47}, {"member": "cell 3, site 161, Ga 56 (3 O)", "note": "Its form leaves a lasting rearrangement of the film. Its form is of a sort that in HSE06 is almost never as stable as charge +1, except in Ga-rich films with no In.", "r²SCAN": -0.77, "LAK": -0.85, "HSE06": -0.82}, {"member": "cell 3, site 95, Ga 26 (3 O)", "note": "Its form leaves a lasting rearrangement of the film. Its form is of a sort that in HSE06 is almost never as stable as charge +1, except in Ga-rich films with no In.", "r²SCAN": -0.61, "LAK": -0.68, "HSE06": -0.66}, {"member": "cell 3, site 95, Ga 54 (3 O)", "note": "Its form leaves a lasting rearrangement of the film. Its form is of a sort that in HSE06 is almost never as stable as charge +1, except in Ga-rich films with no In.", "r²SCAN": -0.74, "LAK": -0.8, "HSE06": -0.8}, {"member": "cell 4, site 106, Ga 27 (3 O)", "note": "Its form is of a sort that in HSE06 is almost never as stable as charge +1, except in Ga-rich films with no In.", "r²SCAN": -0.37, "LAK": -0.36, "HSE06": -0.41}, {"member": "cell 4, site 106, Ga 30 (4 O)", "note": "Its form is of a sort that in HSE06 is almost never as stable as charge +1, except in Ga-rich films with no In.", "r²SCAN": -0.25, "LAK": -0.21}, {"member": "cell 4, site 110, Ga 19 (3 O)", "note": "Its form leaves a lasting rearrangement of the film. Its form lies over another that a wider search found at its site. Its form is of a sort that in HSE06 is almost never as stable as charge +1, except in Ga-rich films with no In.", "r²SCAN": -0.08, "LAK": -0.06, "HSE06": -0.1}, {"member": "cell 4, site 110, Ga 60 (3 O)", "note": "Its form leaves a lasting rearrangement of the film. Its form lies over another that a wider search found at its site. Its form is of a sort that in HSE06 is almost never as stable as charge +1, except in Ga-rich films with no In.", "r²SCAN": -0.49, "LAK": -0.49, "HSE06": -0.53}, {"member": "cell 4, site 110, from a search of the whole cell, Ga 47 (3 O)", "note": "Its form leaves a lasting rearrangement of the film. Its form is of a sort that in HSE06 is almost never as stable as charge +1, except in Ga-rich films with no In. Its form relaxes to another structure in HSE06.", "r²SCAN": -0.21, "LAK": -0.19, "HSE06": -0.26}, {"member": "cell 4, site 110, from a search of the whole cell, Ga 60 (3 O)", "note": "Its form leaves a lasting rearrangement of the film. Its form is of a sort that in HSE06 is almost never as stable as charge +1, except in Ga-rich films with no In. Its form relaxes to another structure in HSE06.", "r²SCAN": -0.43, "LAK": -0.43, "HSE06": -0.49}, {"member": "cell 4, site 140, Ga 39 (3 O)", "note": "Its form leaves a lasting rearrangement of the film. Its form is of a sort that in HSE06 is almost never as stable as charge +1, except in Ga-rich films with no In.", "r²SCAN": -0.42, "LAK": -0.44, "HSE06": -0.47}, {"member": "cell 4, site 140, Ga 48 (3 O)", "note": "Its form leaves a lasting rearrangement of the film. Its form is of a sort that in HSE06 is almost never as stable as charge +1, except in Ga-rich films with no In.", "HSE06": -0.32}, {"member": "cell 4, site 73, Ga 17 (3 O)", "note": "Its form leaves a lasting rearrangement of the film. Its form is of a sort that in HSE06 is almost never as stable as charge +1, except in Ga-rich films with no In.", "r²SCAN": -0.85, "LAK": -0.92, "HSE06": -0.9}, {"member": "cell 5, site 119, Ga 16 (3 O)", "note": "Its form is of a sort that in HSE06 is almost never as stable as charge +1, except in Ga-rich films with no In. Its form relaxes to another structure in HSE06.", "r²SCAN": -0.92, "LAK": -0.97, "HSE06": -0.98}, {"member": "cell 5, site 119, Ga 20 (4 O)", "note": "Its form is of a sort that in HSE06 is almost never as stable as charge +1, except in Ga-rich films with no In. Its form relaxes to another structure in HSE06.", "r²SCAN": -0.6, "LAK": -0.6, "HSE06": -0.65}, {"member": "cell 5, site 128, Ga 39 (3 O)", "note": "Its form leaves a lasting rearrangement of the film. Its form lies over another that a wider search found at its site. Its form is of a sort that in HSE06 is almost never as stable as charge +1, except in Ga-rich films with no In.", "r²SCAN": -0.34, "LAK": -0.39, "HSE06": -0.35}, {"member": "cell 5, site 147, Ga 32 (3 O)", "note": "Its form lies over another that a wider search found at its site. Its form is of a sort that in HSE06 is almost never as stable as charge +1, except in Ga-rich films with no In.", "r²SCAN": -0.41, "LAK": -0.44, "HSE06": -0.44}, {"member": "cell 5, site 150, Ga 71 (3 O)", "note": "Its form leaves a lasting rearrangement of the film. Its form is of a sort that in HSE06 is almost never as stable as charge +1, except in Ga-rich films with no In.", "r²SCAN": -0.48, "LAK": -0.55, "HSE06": -0.48}, {"member": "cell 6, site 110, Ga 70 (3 O)", "note": "Its form is shallow in r²SCAN, and may ionise in a larger cell. Its form is of a sort that in HSE06 is almost never as stable as charge +1, except in Ga-rich films with no In. Its form relaxes to another structure in HSE06.", "r²SCAN": -1.44, "LAK": -1.42, "HSE06": -1.59}, {"member": "cell 6, site 127, Ga 26 (3 O)", "note": "Its form leaves a lasting rearrangement of the film. Its form is of a sort that in HSE06 is almost never as stable as charge +1, except in Ga-rich films with no In.", "r²SCAN": -0.62, "LAK": -0.63, "HSE06": -0.66}, {"member": "cell 6, site 127, Ga 56 (3 O)", "note": "Its form leaves a lasting rearrangement of the film. Its form is of a sort that in HSE06 is almost never as stable as charge +1, except in Ga-rich films with no In.", "r²SCAN": -0.56, "LAK": -0.55, "HSE06": -0.63}, {"member": "cell 6, site 141, Ga 19 (3 O)", "note": "Its form leaves a lasting rearrangement of the film. Its form is of a sort that in HSE06 is almost never as stable as charge +1, except in Ga-rich films with no In.", "r²SCAN": -0.54, "LAK": -0.55, "HSE06": -0.57}, {"member": "cell 7, site 123, Ga 36 (3 O)", "note": "Its form is of a sort that in HSE06 is almost never as stable as charge +1, except in Ga-rich films with no In.", "r²SCAN": -0.38, "LAK": -0.43, "HSE06": -0.42}, {"member": "cell 7, site 80, Ga 69 (3 O)", "note": "Its form is of a sort that in HSE06 is almost never as stable as charge +1, except in Ga-rich films with no In.", "r²SCAN": -0.57, "LAK": -0.61, "HSE06": -0.62}, {"member": "cell 7, site 85, Ga 65 (3 O)", "note": "Its form is of a sort that in HSE06 is almost never as stable as charge +1, except in Ga-rich films with no In.", "r²SCAN": -0.11, "LAK": -0.12, "HSE06": -0.15}, {"member": "cell 8, site 111, Ga 48 (3 O)", "note": "Its form leaves a lasting rearrangement of the film. Its form is of a sort that in HSE06 is almost never as stable as charge +1, except in Ga-rich films with no In.", "r²SCAN": -0.8, "LAK": -0.82, "HSE06": -0.86}, {"member": "cell 8, site 111, Ga 65 (3 O)", "note": "Its form leaves a lasting rearrangement of the film. Its form is of a sort that in HSE06 is almost never as stable as charge +1, except in Ga-rich films with no In.", "r²SCAN": -0.45, "LAK": -0.46, "HSE06": -0.48}, {"member": "cell 8, site 131, Ga 42 (3 O)", "note": "Its form leaves a lasting rearrangement of the film. Its form is of a sort that in HSE06 is almost never as stable as charge +1, except in Ga-rich films with no In.", "r²SCAN": -0.41, "LAK": -0.45, "HSE06": -0.43}]}, {"quantity": "the In 3d shift of the most changed metal within 4 Å at charge +1, with the hole, in eV", "methods_and_checks": ["Plane-wave PAW DFT in VASP 6.6.1, with the potentials In_d, Ga_d_GW, Zn, O and H, at 450 eV, in a periodic amorphous cell of about 72 metal atoms, made self-consistent at the one k-point (¼, ¼, ¼). Each run begins with a rough one in PBEsol, which in a charged cell gives a BRMIX warning, as it starts from neutral atoms. Every run is a single point at a structure that r²SCAN relaxed in our DFT code, in a cell that a learned potential had quenched. A defect's structure is a minimum from a search about one site. It needn't be the lowest there, nor its charge the stable one. The cell has one defect for about 100 O, and a uniform background cancels any charge. Its O are matched to the perfect film's by the least movement, which also names any vacant site, and a distance from the defect is from the nearest of that site and its H. r²SCAN and LAK are meta-GGAs, and HSE06 is a screened hybrid. A shift is a core electron's binding energy, as XPS sees it, less its element's mean in the perfect cell. An initial-state shift has no hole, and is that of the depth of r²SCAN's 1s level, for the metals too. A shift with the hole comes from the cost in total energy of taking an electron from one atom's O 1s, In 3d, Ga 2p or Zn 2p shell and out of the cell, while the valence electrons relax, without spin, and the atoms and the other core electrons are held. That cost less the 1s level's depth is set against its mean over eight O, or two atoms of that metal, drawn at random from the perfect cell, and the difference is added to the initial-state shift. A defect's cell is aligned with the perfect one on the levels of the half of the atoms that lie furthest from the defect. The atoms described are any hydroxyl's O, the nearest metal to any H on metal and, where electrons are trapped, the nearby metal or pair of metals whose spheres gain most s electrons in r²SCAN. Beside an H, those must also match the metals that hold the electrons in our DFT code. If that leaves no O or no metal, the most changed one is added, which is that within 4 Å whose 1s level the defect moves most, up or down. In, Ga and Zn count as bonded to O within 2.65, 2.35 and 2.5 Å, and to H within 2.45, 2.2 and 2.25, and H to O within 1.3. An initial-state shift can have the wrong sign beside a defect: in our first 450 or so defects, r²SCAN's hole added 0.4 to 1.0 eV at a hydroxyl, and took 0.3 to 1.0 eV from a metal with trapped electrons, 0.2 ± 0.1 from a hydride's metal and 0.1 ± 0.2 from an O beside a vacancy. Beside a charged defect that was alone, with no free carriers, the shifts would be roughly 0.2 eV higher for each positive charge and lower for each negative one, which can be 100% of them, and that isn't added. The few drawn atoms leave the zero of the shifts with a hole unsure by about 0.04 eV, or 8% of a shift of 0.5 eV. In five defects' cells, a cutoff of 600 eV or four k-points moved r²SCAN's shifts by at most 0.01 eV, or 2% of their mean size. Between gases, such shifts were within about 5% of those of PySCF with all electrons, though each metal had only two or three gases. No larger cell was tried, and no second code has repeated a film. Against hydroxyls' measured O 1s shifts in eight crystalline hydroxides and oxyhydroxides, r²SCAN's were 14% (0.16 eV) off on average, mostly too small, which passes our bar of 25%. LAK's and HSE06's were 12% off. In amorphous InGaZnO₄, ZnGa₂O₄ and ZnAl₂O₄, seven separations of O 1s from a metal's line, less the same in that metal's own oxide, were 92% (0.23 eV) off in r²SCAN, which misses that bar, though the sources themselves scatter by 0.1 to 0.3 eV. The shifts of metal–metal bonds in GaSe and InSe had the right sign and were 33% too small, but are too few for a test. No shift at a vacancy or a hydride was checked."], "members": [{"member": "cell 1, site 81, In 9 (6 O)", "r²SCAN": 0.0, "LAK": 0.01, "HSE06": 0.0}, {"member": "cell 2, site 98, from a later search, In 5 (6 O)", "note": "Its form leaves a lasting rearrangement of the film.", "r²SCAN": 0.2, "LAK": 0.22, "HSE06": 0.19}, {"member": "cell 3, site 161, In 11 (6 O)", "r²SCAN": 0.01, "LAK": 0.02, "HSE06": 0.01}, {"member": "cell 4, site 110, In 10 (6 O)", "note": "Its form leaves a lasting rearrangement of the film.", "r²SCAN": -0.33, "LAK": -0.33, "HSE06": -0.33}, {"member": "cell 5, site 119, In 9 (5 O)", "r²SCAN": 0.34, "LAK": 0.32, "HSE06": 0.37}, {"member": "cell 7, site 123, In 7 (5 O)", "r²SCAN": -0.16, "LAK": -0.17, "HSE06": -0.16}, {"member": "cell 7, site 94, In 7 (5 O)", "r²SCAN": -0.12, "HSE06": -0.12}, {"member": "cell 8, site 131, In 1 (6 O)", "note": "Its form leaves a lasting rearrangement of the film.", "r²SCAN": -0.37, "LAK": -0.39, "HSE06": -0.38}]}, {"quantity": "the In 3d shift of the nearest metal to an H on metal at charge −1, with the hole, in eV", "methods_and_checks": ["Plane-wave PAW DFT in VASP 6.6.1, with the potentials In_d, Ga_d_GW, Zn, O and H, at 450 eV, in a periodic amorphous cell of about 72 metal atoms, made self-consistent at the one k-point (¼, ¼, ¼). Each run begins with a rough one in PBEsol, which in a charged cell gives a BRMIX warning, as it starts from neutral atoms. Every run is a single point at a structure that r²SCAN relaxed in our DFT code, in a cell that a learned potential had quenched. A defect's structure is a minimum from a search about one site. It needn't be the lowest there, nor its charge the stable one. The cell has one defect for about 100 O, and a uniform background cancels any charge. Its O are matched to the perfect film's by the least movement, which also names any vacant site, and a distance from the defect is from the nearest of that site and its H. r²SCAN and LAK are meta-GGAs, and HSE06 is a screened hybrid. A shift is a core electron's binding energy, as XPS sees it, less its element's mean in the perfect cell. An initial-state shift has no hole, and is that of the depth of r²SCAN's 1s level, for the metals too. A shift with the hole comes from the cost in total energy of taking an electron from one atom's O 1s, In 3d, Ga 2p or Zn 2p shell and out of the cell, while the valence electrons relax, without spin, and the atoms and the other core electrons are held. That cost less the 1s level's depth is set against its mean over eight O, or two atoms of that metal, drawn at random from the perfect cell, and the difference is added to the initial-state shift. A defect's cell is aligned with the perfect one on the levels of the half of the atoms that lie furthest from the defect. The atoms described are any hydroxyl's O, the nearest metal to any H on metal and, where electrons are trapped, the nearby metal or pair of metals whose spheres gain most s electrons in r²SCAN. Beside an H, those must also match the metals that hold the electrons in our DFT code. If that leaves no O or no metal, the most changed one is added, which is that within 4 Å whose 1s level the defect moves most, up or down. In, Ga and Zn count as bonded to O within 2.65, 2.35 and 2.5 Å, and to H within 2.45, 2.2 and 2.25, and H to O within 1.3. An initial-state shift can have the wrong sign beside a defect: in our first 450 or so defects, r²SCAN's hole added 0.4 to 1.0 eV at a hydroxyl, and took 0.3 to 1.0 eV from a metal with trapped electrons, 0.2 ± 0.1 from a hydride's metal and 0.1 ± 0.2 from an O beside a vacancy. Beside a charged defect that was alone, with no free carriers, the shifts would be roughly 0.2 eV higher for each positive charge and lower for each negative one, which can be 100% of them, and that isn't added. The few drawn atoms leave the zero of the shifts with a hole unsure by about 0.04 eV, or 8% of a shift of 0.5 eV. In five defects' cells, a cutoff of 600 eV or four k-points moved r²SCAN's shifts by at most 0.01 eV, or 2% of their mean size. Between gases, such shifts were within about 5% of those of PySCF with all electrons, though each metal had only two or three gases. No larger cell was tried, and no second code has repeated a film. Against hydroxyls' measured O 1s shifts in eight crystalline hydroxides and oxyhydroxides, r²SCAN's were 14% (0.16 eV) off on average, mostly too small, which passes our bar of 25%. LAK's and HSE06's were 12% off. In amorphous InGaZnO₄, ZnGa₂O₄ and ZnAl₂O₄, seven separations of O 1s from a metal's line, less the same in that metal's own oxide, were 92% (0.23 eV) off in r²SCAN, which misses that bar, though the sources themselves scatter by 0.1 to 0.3 eV. The shifts of metal–metal bonds in GaSe and InSe had the right sign and were 33% too small, but are too few for a test. No shift at a vacancy or a hydride was checked."], "members": [{"member": "cell 5, site 128, In 3 (4 O and 1 H)", "note": "Its form leaves a lasting rearrangement of the film. Its form is of a sort that usually isn't the lowest at this charge.", "r²SCAN": 0.03, "LAK": 0.01, "HSE06": 0.04}, {"member": "cell 6, site 127, In 7 (5 O and 1 H)", "note": "Its form leaves a lasting rearrangement of the film. Its form is of a sort that usually isn't the lowest at this charge.", "r²SCAN": -0.58, "LAK": -0.6, "HSE06": -0.64}, {"member": "cell 6, site 141, In 4 (4 O and 1 H)", "note": "Its form is of a sort that usually isn't the lowest at this charge.", "r²SCAN": -0.6, "LAK": -0.65, "HSE06": -0.62}], "agreement": {"margin": 0.05, "all methods": {"on_each_member's_sign": {"agree": 2, "disagree": 0, "too_close_to_tell": 1}, "on_each_pair's_order": {"agree": 2, "disagree": 0, "too_close_to_tell": 1}}, "LAK against r²SCAN": {"on_each_member's_sign": {"agree": 2, "disagree": 0, "too_close_to_tell": 1}, "on_each_pair's_order": {"agree": 2, "disagree": 0, "too_close_to_tell": 1}, "mean_difference": -0.03, "mean_absolute_difference_as_percent_of_the_mean_size": 7.4, "mean_absolute_difference_in_changes_between_members_as_percent_of_their_mean_size": 4.8}, "HSE06 against r²SCAN": {"on_each_member's_sign": {"agree": 2, "disagree": 0, "too_close_to_tell": 1}, "on_each_pair's_order": {"agree": 2, "disagree": 0, "too_close_to_tell": 1}, "mean_difference": -0.0233, "mean_absolute_difference_as_percent_of_the_mean_size": 7.4, "mean_absolute_difference_in_changes_between_members_as_percent_of_their_mean_size": 11.1}}}]}